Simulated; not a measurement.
{"material": "Mn in Pt at 700 K", "family": "solutes at the grain boundaries of a chip's metals", "design": {"metal": "Pt", "solute": "Mn", "kelvin": 700}, "subject": "A solute's segregation to high-angle grain boundaries of a metal", "method": "The DFT code: r²SCAN with PAW at 420 eV and Gaussian smearing of 0.2 eV, extrapolated to none, with spin where the host is Ni, and a starting spin on solutes that may keep one. One solute lies in a cube of 108 atoms, or at one of three high-angle boundaries in a periodic bicrystal of 88 to 100. The learned potential PET-OMat (or PET-MAD, for O and F in Ni) picks up to four sites at each, and DFT relaxes them. The boundaries' widths, the harmonic vibrations and the thermal expansion come from such a potential. White and Coghlan's isotherm combines the sites. Each energy is corrected, from DFT's stress, for the strain that the cell would release if the grain could swell or the boundary widen. The boundary's stiffness is the potential's.", "check_against_measurements": {"summary": "Fourteen pairs, eleven in Cu or Ni and one each in Al, Pt and Nb, were compared with tracer diffusion, Auger spectra, microanalysis and boundary energies (among them Divinski and co-workers' on Ag, Bi, Ge and Ni in Cu), whose methods can differ by 0.3 eV, and by 0.9 for Fe in Cu. The change between two solutes, which was tested only in Cu and Ni, was 0.28 eV off, against 0.46 for predicting no change (in Cu alone, 0.27 against 0.34), with 17 of 18 large changes in the right direction, and our values were on average 0.2 eV too strong, and up to 0.5, or 0.7 for Co in Nb, a metal that isn't offered because one of our boundaries in it is unsound. The measured values were about 0.6 of ours, so the error grows with the strength, and none stronger than −1.1 eV was checked outside Fe. In Fe, which isn't offered, ten pairs did worse than predicting no change (0.55 against 0.35). Six more pairs, whose measurements are probably only bounds, came out 0.2 to 0.7 eV stronger than those, and nothing checks a solute in Ag, the deepest site or the added volume. The clean boundaries' energies, which the reports print, failed a check against hot metals (0.92 J/m² in Cu, against 0.63).", "properties": {"free energy of segregation to the boundaries": {"bar": "missed, with an error in a change of 0.28 eV on the fourteen pairs that we picked after seeing the measurements and before calculating, which is just at the bar and beats the 0.46 of predicting no change, and of 0.47 eV, with 12 of 18 large changes in the right direction, under the rules as first written, where predicting no change gives 0.39", "least_change_taken_as_resolved": "0.55 eV"}}, "failed": {"a clean boundary's energy": "an error in a change of 0.60 in the logarithm, against a bar of 0.30 and 0.50 for predicting no change"}}, "limits": "Three ordered boundaries stand for a polycrystal's. The sites fill independently, so solutes neither attract nor repel one another, beyond their own images 7 to 10 Å away. Whether the solute would dissolve or precipitate isn't tested. A site is set aside if the boundary rebuilds around it and stays so without the solute. In the small cell one grain can slide about 1 Å towards a solute. Such sites are kept, and their number is rough. A solute with no preference comes out near −0.05 eV, since the sites that are counted can make several monolayers. A solute with spin starts from one state in each cell, and no lower one is sought. In test cells of non-magnetic metals, of which only Cu's had a grain boundary, other starts lowered none by more than 0.13 eV, except Co in Au (0.7 eV).", "values": [{"property": "volume that one dissolved atom adds", "value": -1.138, "unit": "Å³"}, {"property": "free energy of segregation to the boundaries", "value": 0.096, "unit": "eV"}, {"property": "segregation energy at the deepest site that was calculated", "value": -0.12, "unit": "eV"}], "free_energy_of_segregation_eV_by_kelvin": {"400": 0.047, "500": 0.064, "600": 0.08, "700": 0.096, "800": 0.11, "900": 0.125}, "report": "Pt is fcc here, with a = 3.940 Å and a bulk modulus of 272 GPa.\nIn the grain, Mn (in place of one Pt, 12 neighbours at 2.76 Å and the next at 3.94, +4.1 µB) changes the volume by -1.14 Å³, or -7% of one Pt atom's. The learned potential PET-OMat relaxed that cell, and r²SCAN relaxed it further.\nThe energy to move one Mn from the grain to each site, without vibrations, so that a negative one attracts it. The learned potential PET-OMat picked and first relaxed these sites, and r²SCAN in the DFT code relaxed them further wherever its forces asked for that. A site's number names a place in that clean boundary, and is the same for every solute in this metal. Its count can take in other sites that are nearly alike.\n  Σ5(210) tilt, clean 0.95 J/m² at 0 K:\n    +0.01 eV, counted as 11.5 sites/nm² (in place of one Pt, 0.0 Å from site 8, 12 neighbours at 2.67–2.85 Å and the next at 3.91, +4.1 µB)\n    +0.08 eV, counted as 5.8 sites/nm² (in place of one Pt, 0.1 Å from site 9, with like sites only 2.76 Å apart, 12 neighbours at 2.66–2.84 Å and the next at 3.94, +4.1 µB)\n    +0.15 eV, counted as 5.8 sites/nm² (in place of one Pt, 0.1 Å from site 2, 10 neighbours at 2.43–3.01 Å and the next at 3.79, +3.8 µB)\n    +0.68 eV, counted as 5.8 sites/nm² (interstitial, 10 neighbours at 2.46–3.03 Å and the next at 3.54, +3.6 µB)\n  Σ9(221) tilt, clean 0.64 J/m² at 0 K:\n    -0.12 eV, counted as 4.3 sites/nm² (in place of one Pt, 0.1 Å from site 8, with like sites only 2.78 Å apart, 12 neighbours at 2.68–2.82 Å and the next at 3.87, +4.1 µB)\n    +0.02 eV, counted as 4.3 sites/nm² (in place of one Pt, 0.0 Å from site 5, with like sites only 2.76 Å apart, 12 neighbours at 2.74–2.86 Å and the next at 3.82, +4.1 µB)\n    +0.20 eV, counted as 8.6 sites/nm² (in place of one Pt, 0.0 Å from site 10, with like sites only 2.77 Å apart, 12 neighbours at 2.71–2.81 Å and the next at 3.90, +4.1 µB)\n  Σ5(100) twist, clean 0.62 J/m² at 0 K:\n    -0.03 eV, counted as 2.6 sites/nm² (in place of one Pt, 0.0 Å from site 4, 12 neighbours at 2.73–2.74 Å and the next at 3.95, +4.0 µB)\n    -0.02 eV, counted as 20.6 sites/nm² (in place of one Pt, 0.1 Å from site 3, with like sites only 2.73 Å apart, 12 neighbours at 2.69–2.93 Å and the next at 3.87, +4.1 µB)\n    +0.33 eV, counted as 20.6 sites/nm² (in place of one Pt, 0.0 Å from site 1, with like sites only 2.56 Å apart, 10 neighbours at 2.52–2.84 Å and the next at 3.47, +4.0 µB)\nTo the three boundaries together, at 700 K and a quarter of a monolayer, the free energy of segregation is +0.10 eV. It would be -0.03 without the vibrations and thermal expansion, which are the learned potential's, on the structures that it relaxed.", "cells": [{"cell": "clean grain", "k_mesh": [6, 6, 6], "energy_eV": -1353972.806777636, "stress_GPa": [[-0.2623, 0.0, -0.0], [0.0, -0.2623, 0.0], [-0.0, 0.0, -0.2623]], "total_site_moment_bohr_magnetons": 0.0, "start_made_by": "the ideal lattice", "start_angstrom": {"symbols": ["Pt", "Pt", "Pt", "Pt", "Pt", "Pt", "Pt", "Pt", "Pt", "Pt", "Pt", "Pt", "Pt", "Pt", "Pt", "Pt", "Pt", "Pt", "Pt", "Pt", "Pt", "Pt", "Pt", "Pt", "Pt", "Pt", "Pt", "Pt", "Pt", "Pt", "Pt", "Pt", "Pt", "Pt", "Pt", "Pt", "Pt", "Pt", "Pt", "Pt", "Pt", "Pt", "Pt", "Pt", "Pt", "Pt", "Pt", "Pt", "Pt", "Pt", "Pt", "Pt", "Pt", "Pt", "Pt", "Pt", "Pt", "Pt", "Pt", "Pt", "Pt", "Pt", "Pt", "Pt", "Pt", "Pt", "Pt", "Pt", "Pt", "Pt", "Pt", "Pt", "Pt", "Pt", "Pt", "Pt", "Pt", "Pt", "Pt", "Pt", "Pt", "Pt", "Pt", "Pt", "Pt", "Pt", "Pt", "Pt", "Pt", "Pt", "Pt", "Pt", "Pt", "Pt", "Pt", "Pt", "Pt", "Pt", "Pt", "Pt", "Pt", "Pt", "Pt", "Pt", "Pt", "Pt", "Pt", "Pt"], "cell": [[11.8194, 0.0, 0.0], [0.0, 11.8194, 0.0], [0.0, 0.0, 11.8194]], "positions": [[0.0, 0.0, 0.0], [0.0, 1.9699, 1.9699], [1.9699, 0.0, 1.9699], [1.9699, 1.9699, 0.0], [0.0, 0.0, 3.9398], [0.0, 1.9699, 5.9097], [1.9699, 0.0, 5.9097], [1.9699, 1.9699, 3.9398], [0.0, 0.0, 7.8796], [0.0, 1.9699, 9.8495], [1.9699, 0.0, 9.8495], [1.9699, 1.9699, 7.8796], [0.0, 3.9398, 0.0], [0.0, 5.9097, 1.9699], [1.9699, 3.9398, 1.9699], [1.9699, 5.9097, 0.0], [0.0, 3.9398, 3.9398], [0.0, 5.9097, 5.9097], [1.9699, 3.9398, 5.9097], [1.9699, 5.9097, 3.9398], [0.0, 3.9398, 7.8796], [0.0, 5.9097, 9.8495], [1.9699, 3.9398, 9.8495], [1.9699, 5.9097, 7.8796], [0.0, 7.8796, 0.0], [0.0, 9.8495, 1.9699], [1.9699, 7.8796, 1.9699], [1.9699, 9.8495, 0.0], [0.0, 7.8796, 3.9398], [0.0, 9.8495, 5.9097], [1.9699, 7.8796, 5.9097], [1.9699, 9.8495, 3.9398], [0.0, 7.8796, 7.8796], [0.0, 9.8495, 9.8495], [1.9699, 7.8796, 9.8495], [1.9699, 9.8495, 7.8796], [3.9398, 0.0, 0.0], [3.9398, 1.9699, 1.9699], [5.9097, 0.0, 1.9699], [5.9097, 1.9699, 0.0], [3.9398, 0.0, 3.9398], [3.9398, 1.9699, 5.9097], [5.9097, 0.0, 5.9097], [5.9097, 1.9699, 3.9398], [3.9398, 0.0, 7.8796], [3.9398, 1.9699, 9.8495], [5.9097, 0.0, 9.8495], [5.9097, 1.9699, 7.8796], [3.9398, 3.9398, 0.0], [3.9398, 5.9097, 1.9699], [5.9097, 3.9398, 1.9699], [5.9097, 5.9097, 0.0], [3.9398, 3.9398, 3.9398], [3.9398, 5.9097, 5.9097], [5.9097, 3.9398, 5.9097], [5.9097, 5.9097, 3.9398], [3.9398, 3.9398, 7.8796], [3.9398, 5.9097, 9.8495], [5.9097, 3.9398, 9.8495], [5.9097, 5.9097, 7.8796], [3.9398, 7.8796, 0.0], [3.9398, 9.8495, 1.9699], [5.9097, 7.8796, 1.9699], [5.9097, 9.8495, 0.0], [3.9398, 7.8796, 3.9398], [3.9398, 9.8495, 5.9097], [5.9097, 7.8796, 5.9097], [5.9097, 9.8495, 3.9398], [3.9398, 7.8796, 7.8796], [3.9398, 9.8495, 9.8495], [5.9097, 7.8796, 9.8495], [5.9097, 9.8495, 7.8796], [7.8796, 0.0, 0.0], [7.8796, 1.9699, 1.9699], [9.8495, 0.0, 1.9699], [9.8495, 1.9699, 0.0], [7.8796, 0.0, 3.9398], [7.8796, 1.9699, 5.9097], [9.8495, 0.0, 5.9097], [9.8495, 1.9699, 3.9398], [7.8796, 0.0, 7.8796], [7.8796, 1.9699, 9.8495], [9.8495, 0.0, 9.8495], [9.8495, 1.9699, 7.8796], [7.8796, 3.9398, 0.0], [7.8796, 5.9097, 1.9699], [9.8495, 3.9398, 1.9699], [9.8495, 5.9097, 0.0], [7.8796, 3.9398, 3.9398], [7.8796, 5.9097, 5.9097], [9.8495, 3.9398, 5.9097], [9.8495, 5.9097, 3.9398], [7.8796, 3.9398, 7.8796], [7.8796, 5.9097, 9.8495], [9.8495, 3.9398, 9.8495], [9.8495, 5.9097, 7.8796], [7.8796, 7.8796, 0.0], [7.8796, 9.8495, 1.9699], [9.8495, 7.8796, 1.9699], [9.8495, 9.8495, 0.0], [7.8796, 7.8796, 3.9398], [7.8796, 9.8495, 5.9097], [9.8495, 7.8796, 5.9097], [9.8495, 9.8495, 3.9398], [7.8796, 7.8796, 7.8796], [7.8796, 9.8495, 9.8495], [9.8495, 7.8796, 9.8495], [9.8495, 9.8495, 7.8796]]}, "relaxed_by_dft_angstrom": {"symbols": ["Pt", "Pt", "Pt", "Pt", "Pt", "Pt", "Pt", "Pt", "Pt", "Pt", "Pt", "Pt", "Pt", "Pt", "Pt", "Pt", "Pt", "Pt", "Pt", "Pt", "Pt", "Pt", "Pt", "Pt", "Pt", "Pt", "Pt", "Pt", "Pt", "Pt", "Pt", "Pt", "Pt", "Pt", "Pt", "Pt", "Pt", "Pt", "Pt", "Pt", "Pt", "Pt", "Pt", "Pt", "Pt", "Pt", "Pt", "Pt", "Pt", "Pt", "Pt", "Pt", "Pt", "Pt", "Pt", "Pt", "Pt", "Pt", "Pt", "Pt", "Pt", "Pt", "Pt", "Pt", "Pt", "Pt", "Pt", "Pt", "Pt", "Pt", "Pt", "Pt", "Pt", "Pt", "Pt", "Pt", "Pt", "Pt", "Pt", "Pt", "Pt", "Pt", "Pt", "Pt", "Pt", "Pt", "Pt", "Pt", "Pt", "Pt", "Pt", "Pt", "Pt", "Pt", "Pt", "Pt", "Pt", "Pt", "Pt", "Pt", "Pt", "Pt", "Pt", "Pt", "Pt", "Pt", "Pt", "Pt"], "cell": [[11.8194, 0.0, 0.0], [0.0, 11.8194, 0.0], [0.0, 0.0, 11.8194]], "positions": [[-0.0, -0.0, -0.0], [-0.0, 1.9699, 1.9699], [1.9699, -0.0, 1.9699], [1.9699, 1.9699, -0.0], [-0.0, -0.0, 3.9398], [-0.0, 1.9699, 5.9097], [1.9699, -0.0, 5.9097], [1.9699, 1.9699, 3.9398], [-0.0, -0.0, 7.8796], [-0.0, 1.9699, 9.8495], [1.9699, -0.0, 9.8495], [1.9699, 1.9699, 7.8796], [-0.0, 3.9398, -0.0], [-0.0, 5.9097, 1.9699], [1.9699, 3.9398, 1.9699], [1.9699, 5.9097, -0.0], [-0.0, 3.9398, 3.9398], [-0.0, 5.9097, 5.9097], [1.9699, 3.9398, 5.9097], [1.9699, 5.9097, 3.9398], [-0.0, 3.9398, 7.8796], [-0.0, 5.9097, 9.8495], [1.9699, 3.9398, 9.8495], [1.9699, 5.9097, 7.8796], [-0.0, 7.8796, -0.0], [-0.0, 9.8495, 1.9699], [1.9699, 7.8796, 1.9699], [1.9699, 9.8495, -0.0], [-0.0, 7.8796, 3.9398], [-0.0, 9.8495, 5.9097], [1.9699, 7.8796, 5.9097], [1.9699, 9.8495, 3.9398], [-0.0, 7.8796, 7.8796], [-0.0, 9.8495, 9.8495], [1.9699, 7.8796, 9.8495], [1.9699, 9.8495, 7.8796], [3.9398, -0.0, -0.0], [3.9398, 1.9699, 1.9699], [5.9097, -0.0, 1.9699], [5.9097, 1.9699, -0.0], [3.9398, -0.0, 3.9398], [3.9398, 1.9699, 5.9097], [5.9097, -0.0, 5.9097], [5.9097, 1.9699, 3.9398], [3.9398, -0.0, 7.8796], [3.9398, 1.9699, 9.8495], [5.9097, -0.0, 9.8495], [5.9097, 1.9699, 7.8796], [3.9398, 3.9398, -0.0], [3.9398, 5.9097, 1.9699], [5.9097, 3.9398, 1.9699], [5.9097, 5.9097, -0.0], [3.9398, 3.9398, 3.9398], [3.9398, 5.9097, 5.9097], [5.9097, 3.9398, 5.9097], [5.9097, 5.9097, 3.9398], [3.9398, 3.9398, 7.8796], [3.9398, 5.9097, 9.8495], [5.9097, 3.9398, 9.8495], [5.9097, 5.9097, 7.8796], [3.9398, 7.8796, -0.0], [3.9398, 9.8495, 1.9699], [5.9097, 7.8796, 1.9699], [5.9097, 9.8495, -0.0], [3.9398, 7.8796, 3.9398], [3.9398, 9.8495, 5.9097], [5.9097, 7.8796, 5.9097], [5.9097, 9.8495, 3.9398], [3.9398, 7.8796, 7.8796], [3.9398, 9.8495, 9.8495], [5.9097, 7.8796, 9.8495], [5.9097, 9.8495, 7.8796], [7.8796, -0.0, -0.0], [7.8796, 1.9699, 1.9699], [9.8495, -0.0, 1.9699], [9.8495, 1.9699, -0.0], [7.8796, -0.0, 3.9398], [7.8796, 1.9699, 5.9097], [9.8495, -0.0, 5.9097], [9.8495, 1.9699, 3.9398], [7.8796, -0.0, 7.8796], [7.8796, 1.9699, 9.8495], [9.8495, -0.0, 9.8495], [9.8495, 1.9699, 7.8796], [7.8796, 3.9398, -0.0], [7.8796, 5.9097, 1.9699], [9.8495, 3.9398, 1.9699], [9.8495, 5.9097, -0.0], [7.8796, 3.9398, 3.9398], [7.8796, 5.9097, 5.9097], [9.8495, 3.9398, 5.9097], [9.8495, 5.9097, 3.9398], [7.8796, 3.9398, 7.8796], [7.8796, 5.9097, 9.8495], [9.8495, 3.9398, 9.8495], [9.8495, 5.9097, 7.8796], [7.8796, 7.8796, -0.0], [7.8796, 9.8495, 1.9699], [9.8495, 7.8796, 1.9699], [9.8495, 9.8495, -0.0], [7.8796, 7.8796, 3.9398], [7.8796, 9.8495, 5.9097], [9.8495, 7.8796, 5.9097], [9.8495, 9.8495, 3.9398], [7.8796, 7.8796, 7.8796], [7.8796, 9.8495, 9.8495], [9.8495, 7.8796, 9.8495], [9.8495, 9.8495, 7.8796]]}}, {"cell": "grain with one Mn", "site": "in place of one Pt, 12 neighbours at 2.76 Å and the next at 3.94, +4.1 µB", "energy_from_the_grain_eV": 0.0, "dft_version": "0.2.0", "k_mesh": [6, 6, 6], "energy_eV": -1345342.1125329356, "stress_GPa": [[-0.0751, -0.0, 0.0], [-0.0, -0.0751, -0.0], [0.0, -0.0, -0.0751]], "total_site_moment_bohr_magnetons": 6.44, "start_made_by": "relaxation in the learned potential PET-OMat", "start_angstrom": {"symbols": ["Mn", "Pt", "Pt", "Pt", "Pt", "Pt", "Pt", "Pt", "Pt", "Pt", "Pt", "Pt", "Pt", "Pt", "Pt", "Pt", "Pt", "Pt", "Pt", "Pt", "Pt", "Pt", "Pt", "Pt", "Pt", "Pt", "Pt", "Pt", "Pt", "Pt", "Pt", "Pt", "Pt", "Pt", "Pt", "Pt", "Pt", "Pt", "Pt", "Pt", "Pt", "Pt", "Pt", "Pt", "Pt", "Pt", "Pt", "Pt", "Pt", "Pt", "Pt", "Pt", "Pt", "Pt", "Pt", "Pt", "Pt", "Pt", "Pt", "Pt", "Pt", "Pt", "Pt", "Pt", "Pt", "Pt", "Pt", "Pt", "Pt", "Pt", "Pt", "Pt", "Pt", "Pt", "Pt", "Pt", "Pt", "Pt", "Pt", "Pt", "Pt", "Pt", "Pt", "Pt", "Pt", "Pt", "Pt", "Pt", "Pt", "Pt", "Pt", "Pt", "Pt", "Pt", "Pt", "Pt", "Pt", "Pt", "Pt", "Pt", "Pt", "Pt", "Pt", "Pt", "Pt", "Pt", "Pt", "Pt"], "cell": [[11.8194, 0.0, 0.0], [0.0, 11.8194, 0.0], [0.0, 0.0, 11.8194]], "positions": [[0.001142, 0.002503, 0.005775], [0.001142, 1.945387, 1.948659], [1.944026, 0.002503, 1.948659], [1.944026, 1.945387, 0.005775], [0.001142, 0.002503, 3.946974], [0.001142, 1.974644, 5.915475], [1.973282, 0.002503, 5.915475], [1.963299, 1.96466, 3.934162], [0.001142, 0.002503, 7.883976], [0.001142, 1.945387, 9.882291], [1.944026, 0.002503, 9.882291], [1.963299, 1.96466, 7.896788], [0.001142, 3.943702, 0.005775], [0.001142, 5.912203, 1.977916], [1.963299, 3.930891, 1.967932], [1.973282, 5.912203, 0.005775], [0.001142, 3.947694, 3.950966], [0.001142, 5.912203, 5.915475], [1.972753, 3.93872, 5.915475], [1.972753, 5.912203, 3.941991], [0.001142, 3.947694, 7.879984], [0.001142, 5.912203, 9.853034], [1.963299, 3.930891, 9.863018], [1.972753, 5.912203, 7.888959], [0.001142, 7.880704, 0.005775], [0.001142, 9.879019, 1.948659], [1.963299, 7.893516, 1.967932], [1.944026, 9.879019, 0.005775], [0.001142, 7.876712, 3.950966], [0.001142, 9.849763, 5.915475], [1.972753, 7.885687, 5.915475], [1.963299, 9.859746, 3.934162], [0.001142, 7.876712, 7.879984], [0.001142, 9.879019, 9.882291], [1.963299, 7.893516, 9.863018], [1.963299, 9.859746, 7.896788], [3.942341, 0.002503, 0.005775], [3.929529, 1.96466, 1.967932], [5.910842, 0.002503, 1.977916], [5.910842, 1.974644, 0.005775], [3.946332, 0.002503, 3.950966], [3.937358, 1.974114, 5.915475], [5.910842, 0.002503, 5.915475], [5.910842, 1.974114, 3.941991], [3.946332, 0.002503, 7.879984], [3.929529, 1.96466, 9.863018], [5.910842, 0.002503, 9.853034], [5.910842, 1.974114, 7.888959], [3.946332, 3.947694, 0.005775], [3.937358, 5.912203, 1.977386], [5.910842, 3.93872, 1.977386], [5.910842, 5.912203, 0.005775], [3.936098, 3.937459, 3.940731], [3.940102, 5.912203, 5.915475], [5.910842, 3.941463, 5.915475], [5.910842, 5.912203, 3.944735], [3.936098, 3.937459, 7.890219], [3.937358, 5.912203, 9.853564], [5.910842, 3.93872, 9.853564], [5.910842, 5.912203, 7.886215], [3.946332, 7.876712, 0.005775], [3.929529, 9.859746, 1.967932], [5.910842, 7.885687, 1.977386], [5.910842, 9.849763, 0.005775], [3.936098, 7.886947, 3.940731], [3.937358, 9.850292, 5.915475], [5.910842, 7.882943, 5.915475], [5.910842, 9.850292, 3.941991], [3.936098, 7.886947, 7.890219], [3.929529, 9.859746, 9.863018], [5.910842, 7.885687, 9.853564], [5.910842, 9.850292, 7.888959], [7.879343, 0.002503, 0.005775], [7.892154, 1.96466, 1.967932], [9.877657, 0.002503, 1.948659], [9.877657, 1.945387, 0.005775], [7.875351, 0.002503, 3.950966], [7.884325, 1.974114, 5.915475], [9.848401, 0.002503, 5.915475], [9.858384, 1.96466, 3.934162], [7.875351, 0.002503, 7.879984], [7.892154, 1.96466, 9.863018], [9.877657, 0.002503, 9.882291], [9.858384, 1.96466, 7.896788], [7.875351, 3.947694, 0.005775], [7.884325, 5.912203, 1.977386], [9.858384, 3.930891, 1.967932], [9.848401, 5.912203, 0.005775], [7.885586, 3.937459, 3.940731], [7.881581, 5.912203, 5.915475], [9.84893, 3.93872, 5.915475], [9.84893, 5.912203, 3.941991], [7.885586, 3.937459, 7.890219], [7.884325, 5.912203, 9.853564], [9.858384, 3.930891, 9.863018], [9.84893, 5.912203, 7.888959], [7.875351, 7.876712, 0.005775], [7.892154, 9.859746, 1.967932], [9.858384, 7.893516, 1.967932], [9.877657, 9.879019, 0.005775], [7.885586, 7.886947, 3.940731], [7.884325, 9.850292, 5.915475], [9.84893, 7.885687, 5.915475], [9.858384, 9.859746, 3.934162], [7.885586, 7.886947, 7.890219], [7.892154, 9.859746, 9.863018], [9.858384, 7.893516, 9.863018], [9.858384, 9.859746, 7.896788]]}, "relaxed_by_dft_angstrom": {"symbols": ["Mn", "Pt", "Pt", "Pt", "Pt", "Pt", "Pt", "Pt", "Pt", "Pt", "Pt", "Pt", "Pt", "Pt", "Pt", "Pt", "Pt", "Pt", "Pt", "Pt", "Pt", "Pt", "Pt", "Pt", "Pt", "Pt", "Pt", "Pt", "Pt", "Pt", "Pt", "Pt", "Pt", "Pt", "Pt", "Pt", "Pt", "Pt", "Pt", "Pt", "Pt", "Pt", "Pt", "Pt", "Pt", "Pt", "Pt", "Pt", "Pt", "Pt", "Pt", "Pt", "Pt", "Pt", "Pt", "Pt", "Pt", "Pt", "Pt", "Pt", "Pt", "Pt", "Pt", "Pt", "Pt", "Pt", "Pt", "Pt", "Pt", "Pt", "Pt", "Pt", "Pt", "Pt", "Pt", "Pt", "Pt", "Pt", "Pt", "Pt", "Pt", "Pt", "Pt", "Pt", "Pt", "Pt", "Pt", "Pt", "Pt", "Pt", "Pt", "Pt", "Pt", "Pt", "Pt", "Pt", "Pt", "Pt", "Pt", "Pt", "Pt", "Pt", "Pt", "Pt", "Pt", "Pt", "Pt", "Pt"], "cell": [[11.8194, 0.0, 0.0], [0.0, 11.8194, 0.0], [0.0, 0.0, 11.8194]], "positions": [[0.001142, 0.002503, 0.005775], [0.001142, 1.952603, 1.955875], [1.951242, 0.002503, 1.955875], [1.951242, 1.952603, 0.005775], [0.001142, 0.002503, 3.950105], [0.001142, 1.976423, 5.915475], [1.975061, 0.002503, 5.915475], [1.963099, 1.96446, 3.935359], [0.001142, 0.002503, 7.880845], [0.001142, 1.952603, 9.875075], [1.951242, 0.002503, 9.875075], [1.963099, 1.96446, 7.895591], [0.001142, 3.946833, 0.005775], [0.001142, 5.912203, 1.979694], [1.963099, 3.932087, 1.967732], [1.975061, 5.912203, 0.005775], [0.001142, 3.952928, 3.9562], [0.001142, 5.912203, 5.915475], [1.975043, 3.939049, 5.915475], [1.975043, 5.912203, 3.942321], [0.001142, 3.952928, 7.87475], [0.001142, 5.912203, 9.851256], [1.963099, 3.932087, 9.863218], [1.975043, 5.912203, 7.888629], [0.001142, 7.877573, 0.005775], [0.001142, 9.871803, 1.955875], [1.963099, 7.892319, 1.967732], [1.951242, 9.871803, 0.005775], [0.001142, 7.871478, 3.9562], [0.001142, 9.847984, 5.915475], [1.975043, 7.885357, 5.915475], [1.963099, 9.859946, 3.935359], [0.001142, 7.871478, 7.87475], [0.001142, 9.871803, 9.875075], [1.963099, 7.892319, 9.863218], [1.963099, 9.859946, 7.895591], [3.945472, 0.002503, 0.005775], [3.930726, 1.96446, 1.967732], [5.910842, 0.002503, 1.979694], [5.910842, 1.976423, 0.005775], [3.951567, 0.002503, 3.9562], [3.937688, 1.976405, 5.915475], [5.910842, 0.002503, 5.915475], [5.910842, 1.976405, 3.942321], [3.951567, 0.002503, 7.87475], [3.930726, 1.96446, 9.863218], [5.910842, 0.002503, 9.851256], [5.910842, 1.976405, 7.888629], [3.951567, 3.952928, 0.005775], [3.937688, 5.912203, 1.979677], [5.910842, 3.939049, 1.979677], [5.910842, 5.912203, 0.005775], [3.934816, 3.936177, 3.939449], [3.941003, 5.912203, 5.915475], [5.910842, 3.942364, 5.915475], [5.910842, 5.912203, 3.945636], [3.934816, 3.936177, 7.891501], [3.937688, 5.912203, 9.851273], [5.910842, 3.939049, 9.851273], [5.910842, 5.912203, 7.885314], [3.951567, 7.871478, 0.005775], [3.930726, 9.859946, 1.967732], [5.910842, 7.885357, 1.979677], [5.910842, 9.847984, 0.005775], [3.934816, 7.888229, 3.939449], [3.937688, 9.848002, 5.915475], [5.910842, 7.882042, 5.915475], [5.910842, 9.848002, 3.942321], [3.934816, 7.888229, 7.891501], [3.930726, 9.859946, 9.863218], [5.910842, 7.885357, 9.851273], [5.910842, 9.848002, 7.888629], [7.876212, 0.002503, 0.005775], [7.890957, 1.96446, 1.967732], [9.870442, 0.002503, 1.955875], [9.870442, 1.952603, 0.005775], [7.870117, 0.002503, 3.9562], [7.883996, 1.976405, 5.915475], [9.846622, 0.002503, 5.915475], [9.858585, 1.96446, 3.935359], [7.870117, 0.002503, 7.87475], [7.890957, 1.96446, 9.863218], [9.870442, 0.002503, 9.875075], [9.858585, 1.96446, 7.895591], [7.870117, 3.952928, 0.005775], [7.883996, 5.912203, 1.979677], [9.858585, 3.932087, 1.967732], [9.846622, 5.912203, 0.005775], [7.886868, 3.936177, 3.939449], [7.880681, 5.912203, 5.915475], [9.84664, 3.939049, 5.915475], [9.84664, 5.912203, 3.942321], [7.886868, 3.936177, 7.891501], [7.883996, 5.912203, 9.851273], [9.858585, 3.932087, 9.863218], [9.84664, 5.912203, 7.888629], [7.870117, 7.871478, 0.005775], [7.890957, 9.859946, 1.967732], [9.858585, 7.892319, 1.967732], [9.870442, 9.871803, 0.005775], [7.886868, 7.888229, 3.939449], [7.883996, 9.848002, 5.915475], [9.84664, 7.885357, 5.915475], [9.858585, 9.859946, 3.935359], [7.886868, 7.888229, 7.891501], [7.890957, 9.859946, 9.863218], [9.858585, 7.892319, 9.863218], [9.858585, 9.859946, 7.895591]]}}, {"cell": "clean Σ5(210) tilt boundary", "k_mesh": [4, 4, 2], "energy_eV": -1103228.8338448205, "stress_GPa": [[5.284, 0.005, -0.0001], [0.005, 3.7323, -0.0756], [-0.0001, -0.0756, -1.5503]], "total_site_moment_bohr_magnetons": 0.0, "start_made_by": "relaxation in the learned potential PET-OMat", "start_angstrom": {"symbols": ["Pt", "Pt", "Pt", "Pt", "Pt", "Pt", "Pt", "Pt", "Pt", "Pt", "Pt", "Pt", "Pt", "Pt", "Pt", "Pt", "Pt", "Pt", "Pt", "Pt", "Pt", "Pt", "Pt", "Pt", "Pt", "Pt", "Pt", "Pt", "Pt", "Pt", "Pt", "Pt", "Pt", "Pt", "Pt", "Pt", "Pt", "Pt", "Pt", "Pt", "Pt", "Pt", "Pt", "Pt", "Pt", "Pt", "Pt", "Pt", "Pt", "Pt", "Pt", "Pt", "Pt", "Pt", "Pt", "Pt", "Pt", "Pt", "Pt", "Pt", "Pt", "Pt", "Pt", "Pt", "Pt", "Pt", "Pt", "Pt", "Pt", "Pt", "Pt", "Pt", "Pt", "Pt", "Pt", "Pt", "Pt", "Pt", "Pt", "Pt", "Pt", "Pt", "Pt", "Pt", "Pt", "Pt", "Pt", "Pt"], "cell": [[7.8796, 0.0, 0.0], [0.0, 8.809661, 0.0], [1.9699, 1.321449, 20.163874]], "positions": [[4.420425, 8.940608, 15.567156], [6.389138, 1.971275, 16.802819], [4.419363, 3.713237, 17.410833], [4.419332, 9.838997, 18.395701], [6.389177, 2.865525, 19.31274], [0.479443, 7.724606, 0.01131], [2.449308, 0.690646, 0.873755], [4.419154, 2.526835, 1.790793], [4.419123, 8.652595, 2.775661], [2.449347, 1.584896, 3.383676], [2.44816, 7.830054, 4.619339], [2.450258, 1.742711, 14.331318], [4.420389, 3.486267, 13.748027], [2.449947, 5.22453, 12.743186], [2.449637, 2.652631, 11.829232], [4.419395, 4.417099, 10.988842], [8.359043, 1.778086, 10.093247], [2.449191, 3.543902, 9.197652], [4.418948, 5.308371, 8.357262], [4.418639, 2.736472, 7.443308], [2.448196, 4.474734, 6.438467], [2.448428, 1.81346, 5.855177], [6.390325, 4.535777, 15.567156], [8.359038, 6.376106, 16.802819], [6.389263, 8.118067, 17.410833], [6.389232, 5.434167, 18.395701], [8.359077, 7.270356, 19.31274], [2.449343, 3.319776, 0.01131], [4.419208, 5.095476, 0.873755], [6.389054, 6.931665, 1.790793], [6.389023, 4.247765, 2.775661], [4.419247, 5.989726, 3.383676], [4.41806, 3.425224, 4.619339], [4.420158, 6.147541, 14.331318], [6.390289, 7.891098, 13.748027], [4.419847, 9.62936, 12.743186], [4.419537, 7.057461, 11.829232], [6.389295, 8.82193, 10.988842], [2.449343, 6.182916, 10.093247], [4.419091, 7.948732, 9.197652], [6.388848, 0.90354, 8.357262], [6.388539, 7.141302, 7.443308], [4.418096, 8.879565, 6.438467], [4.418328, 6.21829, 5.855177], [8.360225, 8.940608, 15.567156], [2.449338, 1.971275, 16.802819], [8.359163, 3.713237, 17.410833], [8.359132, 9.838997, 18.395701], [2.449377, 2.865525, 19.31274], [4.419243, 7.724606, 0.01131], [6.389108, 0.690646, 0.873755], [0.479354, 2.526835, 1.790793], [0.479323, 8.652595, 2.775661], [6.389147, 1.584896, 3.383676], [6.38796, 7.830054, 4.619339], [6.390058, 1.742711, 14.331318], [8.360189, 3.486267, 13.748027], [6.389747, 5.22453, 12.743186], [6.389437, 2.652631, 11.829232], [8.359195, 4.417099, 10.988842], [4.419243, 1.778086, 10.093247], [6.388991, 3.543902, 9.197652], [8.358748, 5.308371, 8.357262], [8.358439, 2.736472, 7.443308], [6.387996, 4.474734, 6.438467], [6.388228, 1.81346, 5.855177], [2.450525, 4.535777, 15.567156], [4.419238, 6.376106, 16.802819], [2.449463, 8.118067, 17.410833], [2.449432, 5.434167, 18.395701], [4.419277, 7.270356, 19.31274], [6.389143, 3.319776, 0.01131], [0.479408, 5.095476, 0.873755], [2.449254, 6.931665, 1.790793], [2.449223, 4.247765, 2.775661], [0.479447, 5.989726, 3.383676], [0.47826, 3.425224, 4.619339], [8.359958, 6.147541, 14.331318], [2.450489, 7.891098, 13.748027], [8.359647, 9.62936, 12.743186], [8.359337, 7.057461, 11.829232], [2.449495, 8.82193, 10.988842], [6.389143, 6.182916, 10.093247], [8.358891, 7.948732, 9.197652], [2.449048, 0.90354, 8.357262], [2.448739, 7.141302, 7.443308], [8.357896, 8.879565, 6.438467], [8.358128, 6.21829, 5.855177]]}, "relaxed_by_dft_angstrom": {"symbols": ["Pt", "Pt", "Pt", "Pt", "Pt", "Pt", "Pt", "Pt", "Pt", "Pt", "Pt", "Pt", "Pt", "Pt", "Pt", "Pt", "Pt", "Pt", "Pt", "Pt", "Pt", "Pt", "Pt", "Pt", "Pt", "Pt", "Pt", "Pt", "Pt", "Pt", "Pt", "Pt", "Pt", "Pt", "Pt", "Pt", "Pt", "Pt", "Pt", "Pt", "Pt", "Pt", "Pt", "Pt", "Pt", "Pt", "Pt", "Pt", "Pt", "Pt", "Pt", "Pt", "Pt", "Pt", "Pt", "Pt", "Pt", "Pt", "Pt", "Pt", "Pt", "Pt", "Pt", "Pt", "Pt", "Pt", "Pt", "Pt", "Pt", "Pt", "Pt", "Pt", "Pt", "Pt", "Pt", "Pt", "Pt", "Pt", "Pt", "Pt", "Pt", "Pt", "Pt", "Pt", "Pt", "Pt", "Pt", "Pt"], "cell": [[7.8796, 0.0, 0.0], [0.0, 8.809661, 0.0], [1.9699, 1.321449, 20.163874]], "positions": [[4.418885, 8.900562, 15.565268], [6.38922, 1.964491, 16.80086], [4.419169, 3.714616, 17.413106], [4.419176, 9.846449, 18.402788], [6.389084, 2.867283, 19.309547], [0.479443, 7.724607, 0.01131], [2.449401, 0.688888, 0.876948], [4.41931, 2.519383, 1.783707], [4.419316, 8.651215, 2.773388], [2.449265, 1.59168, 3.385634], [2.449701, 7.8701, 4.621226], [2.449333, 1.714236, 14.336395], [4.419274, 3.464528, 13.737968], [2.449259, 5.21137, 12.732208], [2.449268, 2.638514, 11.83629], [4.41917, 4.408812, 10.97956], [8.359043, 1.778085, 10.093247], [2.449416, 3.552189, 9.206934], [4.419317, 5.322488, 8.350204], [4.419327, 2.749631, 7.454286], [2.449311, 4.496473, 6.448527], [2.449353, 1.841935, 5.8501], [6.388785, 4.495732, 15.565268], [8.35912, 6.369321, 16.80086], [6.389069, 8.119447, 17.413106], [6.389076, 5.441619, 18.402788], [8.358984, 7.272113, 19.309547], [2.449343, 3.319776, 0.01131], [4.419301, 5.093718, 0.876948], [6.38921, 6.924213, 1.783707], [6.389216, 4.246385, 2.773388], [4.419165, 5.99651, 3.385634], [4.419601, 3.465269, 4.621226], [4.419233, 6.119067, 14.336395], [6.389174, 7.869359, 13.737968], [4.419159, 9.616201, 12.732208], [4.419168, 7.043344, 11.83629], [6.38907, 8.813643, 10.97956], [2.449343, 6.182916, 10.093247], [4.419316, 7.95702, 9.206934], [6.389217, 0.917657, 8.350204], [6.389227, 7.154462, 7.454286], [4.419211, 8.901304, 6.448527], [4.419253, 6.246765, 5.8501], [8.358685, 8.900562, 15.565268], [2.44942, 1.964491, 16.80086], [8.358969, 3.714616, 17.413106], [8.358976, 9.846449, 18.402788], [2.449284, 2.867283, 19.309547], [4.419243, 7.724607, 0.01131], [6.389201, 0.688888, 0.876948], [0.47951, 2.519383, 1.783707], [0.479516, 8.651215, 2.773388], [6.389065, 1.59168, 3.385634], [6.389501, 7.8701, 4.621226], [6.389133, 1.714236, 14.336395], [8.359074, 3.464528, 13.737968], [6.389059, 5.21137, 12.732208], [6.389068, 2.638514, 11.83629], [8.35897, 4.408812, 10.97956], [4.419243, 1.778085, 10.093247], [6.389216, 3.552189, 9.206934], [8.359117, 5.322488, 8.350204], [8.359127, 2.749631, 7.454286], [6.389111, 4.496473, 6.448527], [6.389153, 1.841935, 5.8501], [2.448985, 4.495732, 15.565268], [4.41932, 6.369321, 16.80086], [2.449269, 8.119447, 17.413106], [2.449276, 5.441619, 18.402788], [4.419184, 7.272113, 19.309547], [6.389143, 3.319776, 0.01131], [0.479501, 5.093718, 0.876948], [2.44941, 6.924213, 1.783707], [2.449416, 4.246385, 2.773388], [0.479365, 5.99651, 3.385634], [0.479801, 3.465269, 4.621226], [8.359033, 6.119067, 14.336395], [2.449374, 7.869359, 13.737968], [8.358959, 9.616201, 12.732208], [8.358968, 7.043344, 11.83629], [2.44927, 8.813643, 10.97956], [6.389143, 6.182916, 10.093247], [8.359116, 7.95702, 9.206934], [2.449417, 0.917657, 8.350204], [2.449427, 7.154462, 7.454286], [8.359011, 8.901304, 6.448527], [8.359053, 6.246765, 5.8501]]}}, {"cell": "Σ5(210) tilt boundary with one Mn", "site": "in place of one Pt, 0.0 Å from site 8, 12 neighbours at 2.67–2.85 Å and the next at 3.91, +4.1 µB", "energy_from_the_grain_eV": 0.01, "dft_version": "0.2.0", "k_mesh": [4, 4, 2], "energy_eV": -1094598.1284941966, "stress_GPa": [[5.3124, 0.0004, 0.003], [0.0004, 3.7836, -0.2027], [0.003, -0.2027, -1.1812]], "total_site_moment_bohr_magnetons": 5.8, "start_made_by": "relaxation in the learned potential PET-OMat", "start_angstrom": {"symbols": ["Pt", "Pt", "Pt", "Pt", "Pt", "Pt", "Pt", "Pt", "Pt", "Pt", "Pt", "Pt", "Pt", "Pt", "Mn", "Pt", "Pt", "Pt", "Pt", "Pt", "Pt", "Pt", "Pt", "Pt", "Pt", "Pt", "Pt", "Pt", "Pt", "Pt", "Pt", "Pt", "Pt", "Pt", "Pt", "Pt", "Pt", "Pt", "Pt", "Pt", "Pt", "Pt", "Pt", "Pt", "Pt", "Pt", "Pt", "Pt", "Pt", "Pt", "Pt", "Pt", "Pt", "Pt", "Pt", "Pt", "Pt", "Pt", "Pt", "Pt", "Pt", "Pt", "Pt", "Pt", "Pt", "Pt", "Pt", "Pt", "Pt", "Pt", "Pt", "Pt", "Pt", "Pt", "Pt", "Pt", "Pt", "Pt", "Pt", "Pt", "Pt", "Pt", "Pt", "Pt", "Pt", "Pt", "Pt", "Pt"], "cell": [[7.8796, 0.0, 0.0], [0.0, 8.809661, 0.0], [1.9699, 1.321449, 20.163874]], "positions": [[4.416365, 8.906136, 15.542932], [6.392523, 2.040023, 16.788835], [4.424583, 3.787515, 17.415124], [4.423689, 9.904927, 18.392281], [6.394583, 2.922498, 19.306051], [0.484118, 7.776707, 0.007159], [2.457734, 0.734759, 0.873869], [4.424067, 2.567548, 1.78722], [4.425644, 8.698062, 2.776727], [2.454707, 1.632575, 3.382386], [2.449416, 7.874765, 4.631801], [2.444876, 1.647084, 14.328974], [4.395262, 3.402554, 13.719735], [2.445545, 5.118101, 12.72528], [2.445135, 2.601818, 11.832862], [4.39614, 4.345038, 11.006357], [8.376619, 1.746276, 10.128944], [2.445502, 3.492266, 9.263868], [4.411068, 5.278452, 8.378744], [4.410243, 2.703112, 7.479954], [2.445098, 4.455995, 6.47192], [2.445187, 1.813851, 5.849462], [6.388353, 4.571976, 15.60064], [8.365267, 6.439449, 16.793786], [6.392754, 8.193247, 17.408713], [6.393253, 5.509069, 18.408994], [8.367051, 7.327568, 19.308711], [2.454246, 3.372268, 0.017104], [4.424292, 5.143478, 0.882621], [6.394096, 6.970262, 1.785392], [6.39284, 4.295517, 2.785539], [4.422596, 6.047516, 3.3924], [4.421317, 3.479979, 4.637351], [4.402917, 6.056647, 14.334349], [6.38577, 7.806522, 13.734789], [4.394183, 9.603934, 12.719881], [4.401707, 7.008708, 11.843348], [6.385127, 8.785657, 10.984185], [2.445658, 6.130018, 10.107369], [4.403388, 7.931143, 9.219013], [6.384688, 0.873202, 8.345445], [6.385608, 7.114378, 7.468356], [4.411681, 8.859453, 6.448905], [4.417886, 6.196882, 5.865027], [8.35658, 8.904079, 15.542789], [2.455924, 2.047949, 16.798304], [8.360626, 3.785716, 17.415408], [8.362901, 9.905591, 18.390992], [2.453843, 2.922482, 19.313378], [4.424335, 7.77454, 0.007436], [6.391441, 0.734555, 0.875174], [0.484263, 2.564826, 1.784633], [0.482009, 8.697355, 2.776365], [6.395091, 1.637833, 3.384998], [6.388167, 7.872761, 4.635007], [6.38565, 1.661779, 14.336382], [8.375416, 3.40344, 13.722352], [6.386002, 5.169163, 12.730189], [6.386338, 2.600402, 11.852273], [8.374766, 4.345368, 11.006501], [4.393513, 1.746959, 10.13009], [6.385522, 3.507178, 9.24348], [8.360441, 5.278271, 8.378016], [8.360883, 2.702588, 7.480186], [6.386216, 4.450463, 6.499003], [6.38565, 1.809302, 5.854866], [2.44653, 4.495473, 15.555103], [4.422876, 6.44109, 16.793551], [2.4523, 8.191961, 17.4023], [2.453644, 5.501862, 18.401886], [4.420861, 7.327253, 19.308968], [6.394141, 3.372532, 0.016978], [0.484484, 5.142591, 0.883738], [2.453405, 6.971284, 1.784426], [2.45374, 4.292636, 2.786668], [0.486167, 6.045937, 3.392875], [0.476498, 3.476685, 4.633934], [8.368619, 6.058344, 14.334165], [2.446448, 7.82648, 13.745636], [8.376825, 9.60349, 12.719668], [8.369778, 7.008696, 11.842822], [2.445559, 8.806758, 10.994655], [6.385645, 6.165552, 10.101784], [8.36687, 7.931199, 9.218782], [2.445748, 0.881385, 8.352597], [2.445809, 7.111803, 7.463041], [8.360048, 8.859442, 6.448984], [8.352327, 6.197521, 5.864409]]}, "relaxed_by_dft_angstrom": {"symbols": ["Pt", "Pt", "Pt", "Pt", "Pt", "Pt", "Pt", "Pt", "Pt", "Pt", "Pt", "Pt", "Pt", "Pt", "Mn", "Pt", "Pt", "Pt", "Pt", "Pt", "Pt", "Pt", "Pt", "Pt", "Pt", "Pt", "Pt", "Pt", "Pt", "Pt", "Pt", "Pt", "Pt", "Pt", "Pt", "Pt", "Pt", "Pt", "Pt", "Pt", "Pt", "Pt", "Pt", "Pt", "Pt", "Pt", "Pt", "Pt", "Pt", "Pt", "Pt", "Pt", "Pt", "Pt", "Pt", "Pt", "Pt", "Pt", "Pt", "Pt", "Pt", "Pt", "Pt", "Pt", "Pt", "Pt", "Pt", "Pt", "Pt", "Pt", "Pt", "Pt", "Pt", "Pt", "Pt", "Pt", "Pt", "Pt", "Pt", "Pt", "Pt", "Pt", "Pt", "Pt", "Pt", "Pt", "Pt", "Pt"], "cell": [[7.8796, 0.0, 0.0], [0.0, 8.809661, 0.0], [1.9699, 1.321449, 20.163874]], "positions": [[4.417924, 8.885797, 15.537818], [6.393994, 2.056926, 16.784812], [4.419097, 3.78198, 17.418249], [4.425817, 9.90028, 18.384981], [6.393099, 2.919482, 19.308428], [0.483449, 7.776079, 0.001111], [2.457138, 0.736858, 0.872989], [4.423808, 2.571956, 1.787848], [4.423248, 8.706069, 2.767824], [2.453033, 1.64583, 3.380373], [2.450273, 7.887998, 4.622065], [2.446936, 1.648753, 14.348275], [4.422135, 3.405095, 13.744377], [2.446665, 5.120875, 12.733742], [2.44649, 2.602743, 11.857235], [4.401325, 4.348103, 11.014842], [8.368814, 1.743576, 10.124736], [2.445641, 3.484324, 9.262084], [4.409434, 5.276787, 8.387887], [4.410552, 2.698527, 7.479192], [2.444929, 4.445593, 6.474008], [2.446947, 1.804752, 5.848322], [6.389057, 4.623488, 15.627531], [8.356896, 6.433226, 16.799261], [6.391459, 8.19845, 17.401576], [6.392336, 5.505409, 18.41768], [8.365725, 7.325505, 19.308998], [2.452794, 3.374165, 0.01814], [4.423466, 5.146643, 0.887032], [6.393174, 6.972587, 1.780097], [6.391453, 4.299882, 2.787063], [4.422908, 6.063743, 3.395163], [4.423087, 3.498385, 4.637857], [4.390403, 6.063724, 14.334848], [6.38681, 7.791162, 13.720959], [4.392111, 9.603949, 12.725681], [4.402334, 7.011667, 11.832325], [6.385815, 8.790951, 10.978144], [2.44579, 6.124123, 10.110697], [4.400578, 7.934099, 9.205407], [6.386199, 0.868662, 8.33217], [6.38618, 7.106555, 7.461232], [4.417841, 8.850673, 6.430219], [4.410902, 6.184241, 5.871413], [8.358327, 8.886253, 15.537529], [2.452452, 2.040641, 16.811682], [8.364748, 3.782779, 17.419041], [8.3598, 9.900416, 18.386622], [2.453091, 2.919266, 19.319387], [4.422939, 7.773654, 0.000184], [6.389357, 0.736238, 0.875341], [0.482744, 2.567258, 1.784394], [0.482318, 8.703504, 2.767581], [6.393965, 1.64067, 3.385331], [6.389205, 7.865808, 4.625302], [6.385958, 1.631654, 14.339564], [8.351166, 3.404844, 13.744498], [6.386371, 5.177125, 12.738754], [6.385992, 2.604034, 11.861904], [8.370209, 4.348388, 11.015168], [4.403207, 1.743612, 10.123855], [6.386066, 3.507458, 9.249174], [8.362071, 5.276914, 8.386825], [8.361729, 2.697793, 7.478908], [6.387494, 4.448454, 6.510271], [6.384985, 1.816432, 5.853856], [2.448623, 4.469926, 15.536581], [4.428054, 6.433288, 16.799226], [2.451405, 8.179877, 17.398802], [2.452929, 5.496789, 18.401604], [4.419656, 7.325148, 19.308845], [6.393451, 3.37366, 0.018191], [0.482907, 5.145801, 0.887598], [2.452879, 6.972554, 1.779363], [2.453153, 4.301694, 2.787534], [0.483448, 6.058943, 3.395182], [0.475933, 3.490039, 4.633505], [8.383081, 6.063501, 14.334671], [2.446934, 7.836855, 13.734609], [8.380471, 9.604038, 12.726147], [8.369887, 7.011953, 11.832462], [2.446155, 8.802566, 10.984519], [6.386318, 6.174751, 10.098121], [8.371314, 7.934465, 9.205119], [2.446063, 0.880554, 8.345365], [2.446064, 7.112605, 7.46022], [8.355228, 8.851753, 6.429608], [8.360468, 6.185886, 5.870063]]}}, {"cell": "Σ5(210) tilt boundary with one Mn", "site": "in place of one Pt, 0.1 Å from site 9, with like sites only 2.76 Å apart, 12 neighbours at 2.66–2.84 Å and the next at 3.94, +4.1 µB", "energy_from_the_grain_eV": 0.084, "dft_version": "0.2.0", "k_mesh": [4, 4, 2], "energy_eV": -1094598.0539365266, "stress_GPa": [[5.2596, 0.0008, -0.0035], [0.0008, 3.7152, 0.4706], [-0.0035, 0.4706, -1.1391]], "total_site_moment_bohr_magnetons": 5.35, "start_made_by": "relaxation in the learned potential PET-OMat", "start_angstrom": {"symbols": ["Pt", "Pt", "Pt", "Pt", "Pt", "Pt", "Pt", "Pt", "Pt", "Pt", "Pt", "Pt", "Pt", "Pt", "Pt", "Pt", "Pt", "Pt", "Pt", "Pt", "Pt", "Pt", "Pt", "Pt", "Pt", "Pt", "Pt", "Pt", "Pt", "Pt", "Pt", "Pt", "Pt", "Pt", "Pt", "Pt", "Pt", "Pt", "Pt", "Pt", "Pt", "Pt", "Pt", "Pt", "Pt", "Pt", "Pt", "Pt", "Pt", "Pt", "Mn", "Pt", "Pt", "Pt", "Pt", "Pt", "Pt", "Pt", "Pt", "Pt", "Pt", "Pt", "Pt", "Pt", "Pt", "Pt", "Pt", "Pt", "Pt", "Pt", "Pt", "Pt", "Pt", "Pt", "Pt", "Pt", "Pt", "Pt", "Pt", "Pt", "Pt", "Pt", "Pt", "Pt", "Pt", "Pt", "Pt", "Pt"], "cell": [[7.8796, 0.0, 0.0], [0.0, 8.809661, 0.0], [1.9699, 1.321449, 20.163874]], "positions": [[4.417717, 8.961146, 15.615105], [6.383033, 2.077199, 16.810529], [4.420687, 3.853015, 17.397179], [4.420628, 9.966815, 18.433182], [6.417651, 2.973316, 19.339652], [0.464247, 7.865489, 0.033943], [2.451821, 0.811724, 0.881247], [4.437837, 2.630312, 1.763899], [4.440573, 8.822772, 2.749942], [2.450172, 1.751324, 3.37523], [2.449121, 7.832501, 4.637713], [2.440257, 1.645006, 14.355591], [4.416729, 3.387267, 13.756572], [2.447998, 5.139573, 12.738264], [2.447748, 2.557641, 11.848821], [4.417897, 4.315107, 10.990663], [8.361367, 1.676481, 10.104116], [2.448934, 3.443566, 9.212788], [4.422448, 5.210244, 8.358271], [4.420795, 2.626958, 7.446627], [2.449303, 4.347446, 6.460929], [2.449751, 1.690626, 5.846439], [6.396289, 4.525, 15.569733], [8.361864, 6.470245, 16.801213], [6.403038, 8.244403, 17.44831], [6.396082, 5.547268, 18.410393], [8.361192, 7.407622, 19.311033], [2.450863, 3.429604, 0.014626], [4.436791, 5.214559, 0.880155], [6.389974, 7.109356, 1.766598], [6.389699, 4.402262, 2.786901], [4.431259, 6.176089, 3.375578], [4.420878, 3.457035, 4.603773], [4.417773, 6.043329, 14.348225], [6.377645, 7.800336, 13.755948], [4.416954, 9.542884, 12.750599], [4.417724, 6.964901, 11.845942], [6.386419, 8.722845, 10.987977], [2.449876, 6.081601, 10.09997], [4.418242, 7.848929, 9.210846], [6.388784, 0.805913, 8.363525], [6.38901, 7.035351, 7.445529], [4.411502, 8.747861, 6.454395], [4.425719, 6.080568, 5.847857], [8.35595, 8.895392, 15.564564], [2.460147, 2.079145, 16.811149], [8.359776, 3.825031, 17.433006], [8.360602, 9.997192, 18.446108], [2.423266, 2.973122, 19.340735], [4.437405, 7.864575, 0.033509], [6.389066, 0.806754, 0.864633], [0.462909, 2.630015, 1.76352], [0.459996, 8.82317, 2.748464], [6.390173, 1.77343, 3.360655], [6.389151, 7.887997, 4.605453], [6.393481, 1.645635, 14.354312], [8.357654, 3.397348, 13.753831], [6.386952, 5.138214, 12.737978], [6.388052, 2.556528, 11.847482], [8.357479, 4.316101, 10.988807], [4.415115, 1.676755, 10.104706], [6.387926, 3.44095, 9.213212], [8.354728, 5.210152, 8.358495], [8.357043, 2.627009, 7.446799], [6.389099, 4.338403, 6.451312], [6.388957, 1.662071, 5.852235], [2.437571, 4.527679, 15.571376], [4.421748, 6.496179, 16.795297], [2.437986, 8.245611, 17.447914], [2.445653, 5.547383, 18.410903], [4.420994, 7.365537, 19.312325], [6.390431, 3.411788, 0.02663], [0.465564, 5.214552, 0.880672], [2.450454, 7.056312, 1.772184], [2.449911, 4.418895, 2.776522], [0.467985, 6.177058, 3.375765], [0.477526, 3.457338, 4.6038], [8.356043, 6.05903, 14.343911], [2.45722, 7.799338, 13.761568], [8.357711, 9.539985, 12.741247], [8.357883, 6.963316, 11.840588], [2.449344, 8.720746, 10.990869], [6.386695, 6.081737, 10.101083], [8.358613, 7.84842, 9.210969], [2.44885, 0.805805, 8.354774], [2.449229, 7.025146, 7.449643], [8.366307, 8.748346, 6.454318], [8.353699, 6.080829, 5.848064]]}, "relaxed_by_dft_angstrom": {"symbols": ["Pt", "Pt", "Pt", "Pt", "Pt", "Pt", "Pt", "Pt", "Pt", "Pt", "Pt", "Pt", "Pt", "Pt", "Pt", "Pt", "Pt", "Pt", "Pt", "Pt", "Pt", "Pt", "Pt", "Pt", "Pt", "Pt", "Pt", "Pt", "Pt", "Pt", "Pt", "Pt", "Pt", "Pt", "Pt", "Pt", "Pt", "Pt", "Pt", "Pt", "Pt", "Pt", "Pt", "Pt", "Pt", "Pt", "Pt", "Pt", "Pt", "Pt", "Mn", "Pt", "Pt", "Pt", "Pt", "Pt", "Pt", "Pt", "Pt", "Pt", "Pt", "Pt", "Pt", "Pt", "Pt", "Pt", "Pt", "Pt", "Pt", "Pt", "Pt", "Pt", "Pt", "Pt", "Pt", "Pt", "Pt", "Pt", "Pt", "Pt", "Pt", "Pt", "Pt", "Pt", "Pt", "Pt", "Pt", "Pt"], "cell": [[7.8796, 0.0, 0.0], [0.0, 8.809661, 0.0], [1.9699, 1.321449, 20.163874]], "positions": [[4.419769, 8.974438, 15.619527], [6.386834, 2.064973, 16.808329], [4.420964, 3.842384, 17.369713], [4.420031, 9.959115, 18.430854], [6.404085, 2.969972, 19.328867], [0.468986, 7.859704, 0.033117], [2.450304, 0.817233, 0.887789], [4.439062, 2.638221, 1.763276], [4.423233, 8.836327, 2.758944], [2.449884, 1.784809, 3.379516], [2.449458, 7.813161, 4.648114], [2.442249, 1.644942, 14.3528], [4.416241, 3.385174, 13.749816], [2.447997, 5.139853, 12.741341], [2.448427, 2.56083, 11.844142], [4.418883, 4.317368, 10.989166], [8.36303, 1.678919, 10.105], [2.448858, 3.448344, 9.206777], [4.423284, 5.21103, 8.360585], [4.41917, 2.625372, 7.442118], [2.448994, 4.332795, 6.452672], [2.44923, 1.671576, 5.851436], [6.396816, 4.51374, 15.556784], [8.361073, 6.468565, 16.811976], [6.400503, 8.234713, 17.453173], [6.393533, 5.539233, 18.398721], [8.359874, 7.406757, 19.319936], [2.450333, 3.42389, 0.002491], [4.434973, 5.216061, 0.879881], [6.38994, 7.119729, 1.771265], [6.389639, 4.408632, 2.769353], [4.441786, 6.191167, 3.380848], [4.421424, 3.474752, 4.595307], [4.420218, 6.041626, 14.353772], [6.376853, 7.798436, 13.762503], [4.417737, 9.540163, 12.752409], [4.41817, 6.965815, 11.849082], [6.386545, 8.724865, 10.991145], [2.449575, 6.082038, 10.104914], [4.418048, 7.849868, 9.216027], [6.388678, 0.806599, 8.371506], [6.388918, 7.032401, 7.447158], [4.40991, 8.736129, 6.460953], [4.419483, 6.071338, 5.856829], [8.357013, 8.891928, 15.553339], [2.453853, 2.069126, 16.80876], [8.358309, 3.8188, 17.422348], [8.360153, 9.990812, 18.438008], [2.436147, 2.97005, 19.328884], [4.431409, 7.859661, 0.033045], [6.39021, 0.816413, 0.87348], [0.461328, 2.638247, 1.76322], [0.477235, 8.835757, 2.759187], [6.3902, 1.792334, 3.382948], [6.389814, 7.905657, 4.602354], [6.394232, 1.64821, 14.350201], [8.3603, 3.395518, 13.74678], [6.388568, 5.138187, 12.740743], [6.387929, 2.558925, 11.842425], [8.357305, 4.318593, 10.98709], [4.413348, 1.679138, 10.104666], [6.388169, 3.443734, 9.208804], [8.353454, 5.210886, 8.360037], [8.358216, 2.624962, 7.442459], [6.388669, 4.329847, 6.441681], [6.388583, 1.646471, 5.868914], [2.440574, 4.521241, 15.561162], [4.419366, 6.49744, 16.799436], [2.438843, 8.237229, 17.451838], [2.446727, 5.538949, 18.399543], [4.41994, 7.353749, 19.31867], [6.389882, 3.414654, 0.006796], [0.465336, 5.216093, 0.879585], [2.450089, 7.060691, 1.775626], [2.450407, 4.44319, 2.766412], [0.458264, 6.190373, 3.380733], [0.478157, 3.475639, 4.595205], [8.356415, 6.055813, 14.352485], [2.460364, 7.795891, 13.768148], [8.35844, 9.538882, 12.743258], [8.358079, 6.964442, 11.845662], [2.449728, 8.721233, 10.996712], [6.387088, 6.082909, 10.104628], [8.358839, 7.850082, 9.216629], [2.448438, 0.806821, 8.360265], [2.448587, 7.019872, 7.457604], [8.367769, 8.736363, 6.460679], [8.357854, 6.071638, 5.856837]]}}, {"cell": "Σ5(210) tilt boundary with one Mn", "site": "in place of one Pt, 0.1 Å from site 2, 10 neighbours at 2.43–3.01 Å and the next at 3.79, +3.8 µB", "energy_from_the_grain_eV": 0.149, "dft_version": "0.2.0", "k_mesh": [4, 4, 2], "energy_eV": -1094597.986753213, "stress_GPa": [[5.3496, 0.0014, 0.0013], [0.0014, 4.0095, -0.0809], [0.0013, -0.0809, -1.0084]], "total_site_moment_bohr_magnetons": 3.78, "start_made_by": "relaxation in the learned potential PET-OMat", "start_angstrom": {"symbols": ["Pt", "Pt", "Pt", "Pt", "Pt", "Pt", "Pt", "Pt", "Pt", "Pt", "Pt", "Pt", "Pt", "Pt", "Pt", "Pt", "Pt", "Pt", "Pt", "Pt", "Pt", "Pt", "Pt", "Pt", "Pt", "Pt", "Pt", "Pt", "Pt", "Pt", "Pt", "Pt", "Pt", "Pt", "Pt", "Pt", "Pt", "Pt", "Pt", "Pt", "Pt", "Pt", "Pt", "Pt", "Pt", "Pt", "Pt", "Pt", "Pt", "Pt", "Pt", "Pt", "Pt", "Pt", "Pt", "Pt", "Pt", "Pt", "Pt", "Pt", "Pt", "Pt", "Pt", "Pt", "Pt", "Pt", "Pt", "Mn", "Pt", "Pt", "Pt", "Pt", "Pt", "Pt", "Pt", "Pt", "Pt", "Pt", "Pt", "Pt", "Pt", "Pt", "Pt", "Pt", "Pt", "Pt", "Pt", "Pt"], "cell": [[7.8796, 0.0, 0.0], [0.0, 8.809661, 0.0], [1.9699, 1.321449, 20.163874]], "positions": [[4.41647, 8.830335, 15.574143], [6.390147, 2.019278, 16.808699], [4.421111, 3.815369, 17.382055], [4.421517, 9.908811, 18.405295], [6.378339, 2.955655, 19.309786], [0.489007, 7.780558, 0.003281], [2.45255, 0.741598, 0.880342], [4.411682, 2.575952, 1.792899], [4.420585, 8.701345, 2.776889], [2.452638, 1.646482, 3.389482], [2.44867, 7.877903, 4.62707], [2.448791, 1.66279, 14.348224], [4.416567, 3.433564, 13.76622], [2.463235, 5.175924, 12.745303], [2.456204, 2.599338, 11.847637], [4.417203, 4.369045, 10.98779], [8.357269, 1.730808, 10.109443], [2.448287, 3.509973, 9.214078], [4.417233, 5.284982, 8.351466], [4.416974, 2.708878, 7.463124], [2.445895, 4.451671, 6.45597], [2.447754, 1.789618, 5.860376], [6.379148, 4.485891, 15.573708], [8.362179, 6.441878, 16.769682], [6.369609, 8.169594, 17.411724], [6.360422, 5.528534, 18.34453], [8.361855, 7.329795, 19.280284], [2.452626, 3.382214, -0.003347], [4.415453, 5.143858, 0.848635], [6.39218, 6.973056, 1.759644], [6.391891, 4.295735, 2.76273], [4.429974, 6.045283, 3.371157], [4.420204, 3.472347, 4.630924], [4.417506, 6.081165, 14.444817], [6.397069, 7.81265, 13.780417], [4.417213, 9.571571, 12.753995], [4.4174, 7.00055, 11.879371], [6.382545, 8.765047, 11.005898], [2.451945, 6.139539, 10.108033], [4.417269, 7.910513, 9.226266], [6.386143, 0.874055, 8.367853], [6.38645, 7.112132, 7.459996], [4.418944, 8.854292, 6.469548], [4.414408, 6.203177, 5.844344], [8.356999, 8.942072, 15.612094], [2.454448, 2.019609, 16.807876], [8.361096, 3.80092, 17.444], [8.361685, 9.950478, 18.433744], [2.466283, 2.955733, 19.309602], [4.415696, 7.780414, 0.002865], [6.392733, 0.75007, 0.880464], [0.49289, 2.576023, 1.793185], [0.483126, 8.701229, 2.777378], [6.392501, 1.644907, 3.387014], [6.387915, 7.874576, 4.62066], [6.384448, 1.66382, 14.348651], [8.357583, 3.402917, 13.714904], [6.370756, 5.17591, 12.745926], [6.378847, 2.599542, 11.847935], [8.356868, 4.365245, 10.979616], [4.417655, 1.732102, 10.109687], [6.386054, 3.509902, 9.214516], [8.356738, 5.28531, 8.354144], [8.356876, 2.70693, 7.462723], [6.387455, 4.454673, 6.457212], [6.385489, 1.794499, 5.859972], [2.455952, 4.488276, 15.574983], [4.422331, 6.45216, 16.82134], [2.471458, 8.170513, 17.413844], [2.482851, 5.528603, 18.345133], [4.422005, 7.316222, 19.249247], [6.392453, 3.375391, 0.027299], [0.490247, 5.14371, 0.848892], [2.451993, 6.972917, 1.776441], [2.452256, 4.306872, 2.778169], [0.475422, 6.044691, 3.371905], [0.47748, 3.472166, 4.631269], [8.356565, 6.031979, 14.329231], [2.437658, 7.812062, 13.779256], [8.356879, 9.570354, 12.746189], [8.357194, 6.999752, 11.853249], [2.451841, 8.764815, 11.00566], [6.382437, 6.139551, 10.109022], [8.356758, 7.911607, 9.227098], [2.448682, 0.874589, 8.368112], [2.447085, 7.113138, 7.461008], [8.354635, 8.855239, 6.470228], [8.3578, 6.20528, 5.845737]]}, "relaxed_by_dft_angstrom": {"symbols": ["Pt", "Pt", "Pt", "Pt", "Pt", "Pt", "Pt", "Pt", "Pt", "Pt", "Pt", "Pt", "Pt", "Pt", "Pt", "Pt", "Pt", "Pt", "Pt", "Pt", "Pt", "Pt", "Pt", "Pt", "Pt", "Pt", "Pt", "Pt", "Pt", "Pt", "Pt", "Pt", "Pt", "Pt", "Pt", "Pt", "Pt", "Pt", "Pt", "Pt", "Pt", "Pt", "Pt", "Pt", "Pt", "Pt", "Pt", "Pt", "Pt", "Pt", "Pt", "Pt", "Pt", "Pt", "Pt", "Pt", "Pt", "Pt", "Pt", "Pt", "Pt", "Pt", "Pt", "Pt", "Pt", "Pt", "Pt", "Mn", "Pt", "Pt", "Pt", "Pt", "Pt", "Pt", "Pt", "Pt", "Pt", "Pt", "Pt", "Pt", "Pt", "Pt", "Pt", "Pt", "Pt", "Pt", "Pt", "Pt"], "cell": [[7.8796, 0.0, 0.0], [0.0, 8.809661, 0.0], [1.9699, 1.321449, 20.163874]], "positions": [[4.419015, 8.863684, 15.58522], [6.384334, 2.002214, 16.815327], [4.420602, 3.787034, 17.388123], [4.420896, 9.891414, 18.411105], [6.379079, 2.949227, 19.314521], [0.487718, 7.774596, 0.002425], [2.450904, 0.744556, 0.882115], [4.408738, 2.576569, 1.797558], [4.420219, 8.705999, 2.775997], [2.450761, 1.652243, 3.391995], [2.449846, 7.893412, 4.625727], [2.435674, 1.667716, 14.351739], [4.417575, 3.42222, 13.760906], [2.450201, 5.171262, 12.74368], [2.457307, 2.597446, 11.844807], [4.417424, 4.374786, 10.990422], [8.356802, 1.733219, 10.10851], [2.449132, 3.514454, 9.214969], [4.417985, 5.291265, 8.351476], [4.417837, 2.713328, 7.463741], [2.448524, 4.456843, 6.458174], [2.448551, 1.798758, 5.862686], [6.380365, 4.489401, 15.578696], [8.361102, 6.415692, 16.782637], [6.379218, 8.159659, 17.41438], [6.35773, 5.515554, 18.345794], [8.360374, 7.320128, 19.286424], [2.451102, 3.375052, -0.002574], [4.410808, 5.142316, 0.852577], [6.390778, 6.972152, 1.760802], [6.390705, 4.302628, 2.761645], [4.426054, 6.053134, 3.37315], [4.423736, 3.485104, 4.629919], [4.418324, 6.060188, 14.393498], [6.386927, 7.814354, 13.779619], [4.4178, 9.57077, 12.764121], [4.417569, 7.010199, 11.859915], [6.385529, 8.767277, 11.004671], [2.451941, 6.142203, 10.101262], [4.417972, 7.91717, 9.221491], [6.385911, 0.880414, 8.36729], [6.388058, 7.119369, 7.455548], [4.420186, 8.859929, 6.466393], [4.416125, 6.208025, 5.846476], [8.358982, 8.912819, 15.597812], [2.458022, 2.003045, 16.814987], [8.359873, 3.780519, 17.449747], [8.360863, 9.946526, 18.439628], [2.462741, 2.949199, 19.314376], [4.414498, 7.774823, 0.002197], [6.391077, 0.746614, 0.88908], [0.493356, 2.576799, 1.798016], [0.481407, 8.705427, 2.776833], [6.391011, 1.651049, 3.387872], [6.389332, 7.887738, 4.618451], [6.400308, 1.668149, 14.351816], [8.358285, 3.409474, 13.715522], [6.38552, 5.171179, 12.743881], [6.378074, 2.597212, 11.844974], [8.357572, 4.366533, 10.977662], [4.418229, 1.73519, 10.111177], [6.3863, 3.514644, 9.215287], [8.357092, 5.291048, 8.353765], [8.357739, 2.711327, 7.463368], [6.387416, 4.459684, 6.459559], [6.386829, 1.802871, 5.861801], [2.4577, 4.492498, 15.580986], [4.420523, 6.429216, 16.794403], [2.461453, 8.160357, 17.414812], [2.483725, 5.51576, 18.346583], [4.420968, 7.306875, 19.253628], [6.390787, 3.368017, 0.03791], [0.491337, 5.142425, 0.852288], [2.45108, 6.979214, 1.778304], [2.450891, 4.311692, 2.780194], [0.476154, 6.052029, 3.373045], [0.47581, 3.487951, 4.63361], [8.357747, 6.050534, 14.334282], [2.449518, 7.814031, 13.779138], [8.357759, 9.565096, 12.744731], [8.357635, 7.000053, 11.847203], [2.449661, 8.767773, 11.003783], [6.383275, 6.14195, 10.102281], [8.357212, 7.917734, 9.220981], [2.4495, 0.881359, 8.368291], [2.447576, 7.120334, 7.456542], [8.355336, 8.860205, 6.464105], [8.359068, 6.209588, 5.847398]]}}, {"cell": "Σ5(210) tilt boundary with one Mn", "site": "interstitial, 10 neighbours at 2.46–3.03 Å and the next at 3.54, +3.6 µB", "energy_from_the_grain_eV": 0.68, "dft_version": "0.2.0", "k_mesh": [4, 4, 2], "energy_eV": -1107134.182687811, "stress_GPa": [[2.8611, 0.0013, -0.0059], [0.0013, 1.2141, 0.0366], [-0.0059, 0.0366, -3.5506]], "total_site_moment_bohr_magnetons": 2.57, "start_made_by": "relaxation in the learned potential PET-OMat", "start_angstrom": {"symbols": ["Pt", "Pt", "Pt", "Pt", "Pt", "Pt", "Pt", "Pt", "Pt", "Pt", "Pt", "Pt", "Pt", "Pt", "Pt", "Pt", "Pt", "Pt", "Pt", "Pt", "Pt", "Pt", "Pt", "Pt", "Pt", "Pt", "Pt", "Pt", "Pt", "Pt", "Pt", "Pt", "Pt", "Pt", "Pt", "Pt", "Pt", "Pt", "Pt", "Pt", "Pt", "Pt", "Pt", "Pt", "Pt", "Pt", "Pt", "Pt", "Pt", "Pt", "Pt", "Pt", "Pt", "Pt", "Pt", "Pt", "Pt", "Pt", "Pt", "Pt", "Pt", "Pt", "Pt", "Pt", "Pt", "Pt", "Pt", "Pt", "Pt", "Pt", "Pt", "Pt", "Pt", "Pt", "Pt", "Pt", "Pt", "Pt", "Pt", "Pt", "Pt", "Pt", "Pt", "Pt", "Pt", "Pt", "Pt", "Pt", "Mn"], "cell": [[7.8796, 0.0, 0.0], [0.0, 8.809661, 0.0], [1.9699, 1.321449, 20.163874]], "positions": [[4.455459, 8.922809, 15.638267], [6.389454, 2.037874, 16.820563], [4.487411, 3.943075, 17.371944], [4.40685, 10.089376, 18.476847], [6.388907, 3.071193, 19.304453], [0.47987, 7.893775, 0.080323], [2.478923, 0.856776, 0.931262], [4.418001, 2.701967, 1.812988], [4.417728, 8.848179, 2.840095], [2.43357, 1.800162, 3.404258], [2.449529, 7.877545, 4.628969], [2.446245, 1.560044, 14.401432], [4.359421, 3.327303, 13.668994], [2.447391, 5.112104, 12.680148], [2.447701, 2.493681, 11.841989], [4.419692, 4.255614, 10.941944], [8.359813, 1.629674, 10.09307], [2.448035, 3.402549, 9.202744], [4.420766, 5.187979, 8.338558], [4.419951, 2.611841, 7.454081], [2.448835, 4.347582, 6.468131], [2.452232, 1.686612, 5.864181], [6.387036, 4.163402, 15.335352], [8.697952, 6.523735, 16.804865], [6.388734, 8.3296, 17.626475], [6.389578, 5.66465, 18.353903], [8.381655, 7.433295, 19.325331], [2.473513, 3.468961, 0.045077], [4.419101, 5.259714, 0.8759], [6.38471, 7.090202, 1.799226], [6.387119, 4.440197, 2.799962], [4.418924, 6.177954, 3.383157], [4.416467, 3.475597, 4.640855], [4.41371, 6.02336, 14.316569], [6.385616, 7.782211, 13.590172], [4.394566, 9.481633, 12.727779], [4.405698, 6.900842, 11.787679], [6.387261, 8.676896, 10.946549], [2.447973, 6.037645, 10.058704], [4.419069, 7.820554, 9.185438], [6.388172, 0.783138, 8.339611], [6.387773, 7.023649, 7.432195], [4.418357, 8.752922, 6.452703], [4.415495, 6.091615, 5.846575], [8.313605, 8.914144, 15.6326], [2.4525, 2.238496, 16.81284], [8.291473, 3.940174, 17.373316], [8.371654, 10.090818, 18.475915], [2.450634, 2.990848, 19.368267], [4.418946, 7.904804, 0.077816], [6.360152, 0.856471, 0.928952], [0.479704, 2.688713, 1.797064], [0.479399, 8.841544, 2.814093], [6.402947, 1.799893, 3.398553], [6.386427, 7.879016, 4.6264], [6.386469, 1.583975, 14.333542], [8.414758, 3.32809, 13.669415], [6.386762, 5.08006, 12.677091], [6.387139, 2.490362, 11.830775], [8.355375, 4.255216, 10.943756], [4.415439, 1.629273, 10.092952], [6.387926, 3.401607, 9.200086], [8.355211, 5.185603, 8.341601], [8.35644, 2.611054, 7.451238], [6.387354, 4.35062, 6.460624], [6.385528, 1.689669, 5.855716], [2.445319, 4.512574, 15.481731], [4.07538, 6.525807, 16.802364], [2.446702, 8.478984, 17.496701], [2.448727, 5.497607, 18.558741], [4.396302, 7.432083, 19.323742], [6.365767, 3.468692, 0.045591], [0.48023, 5.255747, 0.910947], [2.452763, 7.089827, 1.799534], [2.450102, 4.440206, 2.800984], [0.47835, 6.190096, 3.390512], [0.479235, 3.488743, 4.641951], [8.359143, 6.024524, 14.317522], [2.447756, 7.753232, 13.731652], [8.379079, 9.481985, 12.727758], [8.369086, 6.90071, 11.78818], [2.447246, 8.668516, 10.962652], [6.38766, 6.040185, 10.066151], [8.356516, 7.820131, 9.185657], [2.447969, 0.782421, 8.350743], [2.448566, 7.024758, 7.437655], [8.358172, 8.756006, 6.453418], [8.361413, 6.094479, 5.852587], [6.387091, 6.665517, 15.82665]]}, "relaxed_by_dft_angstrom": {"symbols": ["Pt", "Pt", "Pt", "Pt", "Pt", "Pt", "Pt", "Pt", "Pt", "Pt", "Pt", "Pt", "Pt", "Pt", "Pt", "Pt", "Pt", "Pt", "Pt", "Pt", "Pt", "Pt", "Pt", "Pt", "Pt", "Pt", "Pt", "Pt", "Pt", "Pt", "Pt", "Pt", "Pt", "Pt", "Pt", "Pt", "Pt", "Pt", "Pt", "Pt", "Pt", "Pt", "Pt", "Pt", "Pt", "Pt", "Pt", "Pt", "Pt", "Pt", "Pt", "Pt", "Pt", "Pt", "Pt", "Pt", "Pt", "Pt", "Pt", "Pt", "Pt", "Pt", "Pt", "Pt", "Pt", "Pt", "Pt", "Pt", "Pt", "Pt", "Pt", "Pt", "Pt", "Pt", "Pt", "Pt", "Pt", "Pt", "Pt", "Pt", "Pt", "Pt", "Pt", "Pt", "Pt", "Pt", "Pt", "Pt", "Mn"], "cell": [[7.8796, 0.0, 0.0], [0.0, 8.809661, 0.0], [1.9699, 1.321449, 20.163874]], "positions": [[4.439273, 8.989243, 15.686499], [6.389141, 2.039776, 16.814761], [4.490476, 3.921816, 17.359642], [4.409035, 10.084785, 18.487761], [6.387674, 3.066638, 19.309914], [0.479277, 7.883841, 0.081632], [2.478962, 0.854759, 0.94226], [4.418333, 2.70509, 1.817351], [4.416095, 8.848853, 2.8281], [2.432384, 1.804863, 3.412455], [2.450019, 7.88289, 4.619676], [2.447664, 1.584834, 14.404284], [4.370487, 3.323975, 13.669894], [2.447881, 5.103227, 12.673795], [2.447897, 2.495605, 11.838949], [4.41692, 4.261119, 10.943832], [8.361236, 1.632113, 10.099208], [2.447302, 3.40724, 9.195881], [4.421255, 5.192865, 8.337458], [4.421608, 2.613002, 7.456093], [2.447304, 4.344436, 6.462893], [2.453185, 1.685082, 5.873628], [6.386978, 4.185626, 15.313985], [8.730483, 6.509568, 16.790459], [6.389291, 8.3424, 17.64572], [6.388448, 5.653569, 18.342676], [8.380849, 7.417122, 19.312462], [2.471046, 3.459993, 0.043126], [4.41841, 5.254843, 0.868881], [6.388434, 7.083594, 1.790886], [6.383421, 4.438707, 2.792485], [4.421087, 6.18132, 3.380526], [4.417583, 3.480732, 4.640731], [4.405911, 6.021426, 14.304049], [6.387764, 7.775857, 13.57513], [4.387338, 9.472638, 12.741357], [4.394127, 6.907705, 11.779505], [6.387545, 8.681085, 10.948052], [2.447249, 6.039904, 10.048733], [4.417926, 7.825565, 9.179223], [6.387593, 0.785555, 8.348013], [6.386173, 7.026479, 7.425961], [4.420645, 8.751049, 6.444892], [4.41377, 6.08966, 5.848216], [8.337901, 8.987688, 15.684103], [2.447631, 2.221275, 16.832885], [8.285456, 3.921352, 17.359957], [8.368414, 10.084816, 18.488322], [2.449796, 2.976531, 19.390579], [4.418282, 7.897451, 0.078239], [6.358699, 0.854913, 0.939741], [0.479415, 2.693813, 1.805304], [0.481415, 8.83858, 2.814138], [6.40441, 1.799639, 3.407621], [6.38702, 7.884347, 4.614296], [6.387553, 1.560436, 14.327294], [8.404267, 3.324114, 13.669411], [6.386766, 5.090367, 12.670981], [6.387146, 2.492748, 11.831119], [8.357597, 4.260256, 10.945417], [4.413831, 1.632619, 10.099943], [6.388222, 3.407268, 9.20247], [8.35395, 5.189654, 8.339254], [8.354398, 2.609846, 7.450651], [6.389222, 4.349929, 6.459165], [6.383169, 1.690781, 5.867302], [2.447644, 4.500597, 15.478578], [4.043167, 6.509609, 16.7894], [2.448213, 8.461213, 17.511012], [2.448054, 5.459473, 18.546392], [4.396364, 7.417464, 19.311392], [6.366157, 3.459059, 0.043666], [0.479309, 5.253776, 0.8987], [2.448952, 7.082005, 1.792801], [2.454267, 4.441576, 2.79241], [0.476354, 6.180863, 3.390078], [0.480239, 3.502696, 4.636426], [8.36893, 6.020679, 14.304402], [2.447127, 7.76123, 13.757287], [8.387303, 9.473002, 12.740653], [8.380444, 6.907195, 11.779488], [2.447441, 8.671236, 10.963224], [6.387803, 6.046415, 10.06513], [8.35767, 7.825104, 9.17775], [2.448106, 0.787477, 8.354468], [2.45019, 7.029113, 7.428891], [8.355626, 8.755455, 6.444393], [8.362542, 6.098971, 5.856407], [6.386736, 6.679684, 15.833182]]}}, {"cell": "clean Σ9(221) tilt boundary", "k_mesh": [4, 4, 2], "energy_eV": -1203525.8249037806, "stress_GPa": [[3.3946, -0.0, -0.0], [-0.0, 2.3259, 0.1208], [-0.0, 0.1208, -1.2792]], "total_site_moment_bohr_magnetons": 0.0, "start_made_by": "relaxation in the learned potential PET-OMat", "start_angstrom": {"symbols": ["Pt", "Pt", "Pt", "Pt", "Pt", "Pt", "Pt", "Pt", "Pt", "Pt", "Pt", "Pt", "Pt", "Pt", "Pt", "Pt", "Pt", "Pt", "Pt", "Pt", "Pt", "Pt", "Pt", "Pt", "Pt", "Pt", "Pt", "Pt", "Pt", "Pt", "Pt", "Pt", "Pt", "Pt", "Pt", "Pt", "Pt", "Pt", "Pt", "Pt", "Pt", "Pt", "Pt", "Pt", "Pt", "Pt", "Pt", "Pt", "Pt", "Pt", "Pt", "Pt", "Pt", "Pt", "Pt", "Pt", "Pt", "Pt", "Pt", "Pt", "Pt", "Pt", "Pt", "Pt", "Pt", "Pt", "Pt", "Pt", "Pt", "Pt", "Pt", "Pt", "Pt", "Pt", "Pt", "Pt", "Pt", "Pt", "Pt", "Pt", "Pt", "Pt", "Pt", "Pt", "Pt", "Pt", "Pt", "Pt", "Pt", "Pt", "Pt", "Pt", "Pt", "Pt", "Pt", "Pt"], "cell": [[8.357578, -0.0, -0.0], [-0.0, 8.357578, -0.0], [0.0, -0.835758, 21.700238]], "positions": [[0.687233, 4.968288, 16.364785], [2.080163, 0.817056, 17.518938], [0.687233, 3.093377, 18.173391], [2.080163, 5.440417, 18.677649], [0.687233, -0.65236, 19.332204], [2.080163, 1.646918, 20.132494], [0.687233, 4.044079, 20.742742], [2.080163, 6.387118, 21.317211], [0.687233, 1.113119, 0.409642], [2.080163, 3.456158, 0.984111], [0.687233, 5.853319, 1.594359], [2.080163, 8.152597, 2.394649], [0.687233, 2.059821, 3.049204], [2.080163, 4.40686, 3.553462], [0.687233, 6.683182, 4.207915], [2.080163, 2.531949, 5.362068], [2.080163, 7.262632, 15.732146], [0.687233, 1.244306, 15.19602], [2.080163, 3.504013, 14.542173], [0.687233, 5.818249, 13.769785], [2.080163, -0.184557, 13.14174], [0.687233, 2.145994, 12.554243], [2.080163, 4.441418, 11.825982], [0.687233, 6.758152, 11.163267], [2.080163, 0.742085, 10.563586], [0.687233, 3.058819, 9.900871], [2.080163, 5.354244, 9.17261], [0.687233, 7.684794, 8.585113], [2.080163, 1.681988, 7.957068], [0.687233, 3.996224, 7.18468], [2.080163, 6.255931, 6.530833], [0.687233, 0.237605, 5.994707], [3.473093, 4.968288, 16.364785], [4.866022, 0.817056, 17.518938], [3.473093, 3.093377, 18.173391], [4.866022, 5.440417, 18.677649], [3.473093, -0.65236, 19.332204], [4.866022, 1.646918, 20.132494], [3.473093, 4.044079, 20.742742], [4.866022, 6.387118, 21.317211], [3.473093, 1.113119, 0.409642], [4.866022, 3.456158, 0.984111], [3.473093, 5.853319, 1.594359], [4.866022, 8.152597, 2.394649], [3.473093, 2.059821, 3.049204], [4.866022, 4.40686, 3.553462], [3.473093, 6.683182, 4.207915], [4.866022, 2.531949, 5.362068], [4.866022, 7.262632, 15.732146], [3.473093, 1.244306, 15.19602], [4.866022, 3.504013, 14.542173], [3.473093, 5.818249, 13.769785], [4.866022, -0.184557, 13.14174], [3.473093, 2.145994, 12.554243], [4.866022, 4.441418, 11.825982], [3.473093, 6.758152, 11.163267], [4.866022, 0.742085, 10.563586], [3.473093, 3.058819, 9.900871], [4.866022, 5.354244, 9.17261], [3.473093, 7.684794, 8.585113], [4.866022, 1.681988, 7.957068], [3.473093, 3.996224, 7.18468], [4.866022, 6.255931, 6.530833], [3.473093, 0.237605, 5.994707], [6.258952, 4.968288, 16.364785], [7.651882, 0.817056, 17.518938], [6.258952, 3.093377, 18.173391], [7.651882, 5.440417, 18.677649], [6.258952, -0.65236, 19.332204], [7.651882, 1.646918, 20.132494], [6.258952, 4.044079, 20.742742], [7.651882, 6.387118, 21.317211], [6.258952, 1.113119, 0.409642], [7.651882, 3.456158, 0.984111], [6.258952, 5.853319, 1.594359], [7.651882, 8.152597, 2.394649], [6.258952, 2.059821, 3.049204], [7.651882, 4.40686, 3.553462], [6.258952, 6.683182, 4.207915], [7.651882, 2.531949, 5.362068], [7.651882, 7.262632, 15.732146], [6.258952, 1.244306, 15.19602], [7.651882, 3.504013, 14.542173], [6.258952, 5.818249, 13.769785], [7.651882, -0.184557, 13.14174], [6.258952, 2.145994, 12.554243], [7.651882, 4.441418, 11.825982], [6.258952, 6.758152, 11.163267], [7.651882, 0.742085, 10.563586], [6.258952, 3.058819, 9.900871], [7.651882, 5.354244, 9.17261], [6.258952, 7.684794, 8.585113], [7.651882, 1.681988, 7.957068], [6.258952, 3.996224, 7.18468], [7.651882, 6.255931, 6.530833], [6.258952, 0.237605, 5.994707]]}, "relaxed_by_dft_angstrom": {"symbols": ["Pt", "Pt", "Pt", "Pt", "Pt", "Pt", "Pt", "Pt", "Pt", "Pt", "Pt", "Pt", "Pt", "Pt", "Pt", "Pt", "Pt", "Pt", "Pt", "Pt", "Pt", "Pt", "Pt", "Pt", "Pt", "Pt", "Pt", "Pt", "Pt", "Pt", "Pt", "Pt", "Pt", "Pt", "Pt", "Pt", "Pt", "Pt", "Pt", "Pt", "Pt", "Pt", "Pt", "Pt", "Pt", "Pt", "Pt", "Pt", "Pt", "Pt", "Pt", "Pt", "Pt", "Pt", "Pt", "Pt", "Pt", "Pt", "Pt", "Pt", "Pt", "Pt", "Pt", "Pt", "Pt", "Pt", "Pt", "Pt", "Pt", "Pt", "Pt", "Pt", "Pt", "Pt", "Pt", "Pt", "Pt", "Pt", "Pt", "Pt", "Pt", "Pt", "Pt", "Pt", "Pt", "Pt", "Pt", "Pt", "Pt", "Pt", "Pt", "Pt", "Pt", "Pt", "Pt", "Pt"], "cell": [[8.357578, 0.0, 0.0], [0.0, 8.357578, 0.0], [0.0, -0.835758, 21.700238]], "positions": [[0.687233, 4.967512, 16.358728], [2.080163, 0.787674, 17.532526], [0.687233, 3.085748, 18.166855], [2.080163, 5.41784, 18.670108], [0.687233, -0.672473, 19.336219], [2.080163, 1.645806, 20.129926], [0.687233, 4.046754, 20.746951], [2.080163, 6.384783, 21.322869], [0.687233, 1.115454, 0.403984], [2.080163, 3.453483, 0.979902], [0.687233, 5.854431, 1.596927], [2.080163, 8.172711, 2.390634], [0.687233, 2.082397, 3.056745], [2.080163, 4.414489, 3.559998], [0.687233, 6.712563, 4.194327], [2.080163, 2.532725, 5.368125], [2.080163, 7.266, 15.711458], [0.687233, 1.245569, 15.215263], [2.080163, 3.506523, 14.548405], [0.687233, 5.819234, 13.757438], [2.080163, -0.182701, 13.127717], [0.687233, 2.153963, 12.572871], [2.080163, 4.440197, 11.824924], [0.687233, 6.74884, 11.146258], [2.080163, 0.751398, 10.580595], [0.687233, 3.06004, 9.901929], [2.080163, 5.346274, 9.153982], [0.687233, 7.682938, 8.599136], [2.080163, 1.681003, 7.969415], [0.687233, 3.993714, 7.178448], [2.080163, 6.254669, 6.51159], [0.687233, 0.234237, 6.015395], [3.473093, 4.967512, 16.358728], [4.866022, 0.787674, 17.532526], [3.473093, 3.085748, 18.166855], [4.866022, 5.41784, 18.670108], [3.473093, -0.672473, 19.336219], [4.866022, 1.645806, 20.129926], [3.473093, 4.046754, 20.746951], [4.866022, 6.384783, 21.322869], [3.473093, 1.115454, 0.403984], [4.866022, 3.453483, 0.979902], [3.473093, 5.854431, 1.596927], [4.866022, 8.172711, 2.390634], [3.473093, 2.082397, 3.056745], [4.866022, 4.414489, 3.559998], [3.473093, 6.712563, 4.194327], [4.866022, 2.532725, 5.368125], [4.866022, 7.266, 15.711458], [3.473093, 1.245569, 15.215263], [4.866022, 3.506523, 14.548405], [3.473093, 5.819234, 13.757438], [4.866022, -0.182701, 13.127717], [3.473093, 2.153963, 12.572871], [4.866022, 4.440197, 11.824924], [3.473093, 6.74884, 11.146258], [4.866022, 0.751398, 10.580595], [3.473093, 3.06004, 9.901929], [4.866022, 5.346274, 9.153982], [3.473093, 7.682938, 8.599136], [4.866022, 1.681003, 7.969415], [3.473093, 3.993714, 7.178448], [4.866022, 6.254669, 6.51159], [3.473093, 0.234237, 6.015395], [6.258952, 4.967512, 16.358728], [7.651882, 0.787674, 17.532526], [6.258952, 3.085748, 18.166855], [7.651882, 5.41784, 18.670108], [6.258952, -0.672473, 19.336219], [7.651882, 1.645806, 20.129926], [6.258952, 4.046754, 20.746951], [7.651882, 6.384783, 21.322869], [6.258952, 1.115454, 0.403984], [7.651882, 3.453483, 0.979902], [6.258952, 5.854431, 1.596927], [7.651882, 8.172711, 2.390634], [6.258952, 2.082397, 3.056745], [7.651882, 4.414489, 3.559998], [6.258952, 6.712563, 4.194327], [7.651882, 2.532725, 5.368125], [7.651882, 7.266, 15.711458], [6.258952, 1.245569, 15.215263], [7.651882, 3.506523, 14.548405], [6.258952, 5.819234, 13.757438], [7.651882, -0.182701, 13.127717], [6.258952, 2.153963, 12.572871], [7.651882, 4.440197, 11.824924], [6.258952, 6.74884, 11.146258], [7.651882, 0.751398, 10.580595], [6.258952, 3.06004, 9.901929], [7.651882, 5.346274, 9.153982], [6.258952, 7.682938, 8.599136], [7.651882, 1.681003, 7.969415], [6.258952, 3.993714, 7.178448], [7.651882, 6.254669, 6.51159], [6.258952, 0.234237, 6.015395]]}}, {"cell": "Σ9(221) tilt boundary with one Mn", "site": "in place of one Pt, 0.1 Å from site 8, with like sites only 2.78 Å apart, 12 neighbours at 2.68–2.82 Å and the next at 3.87, +4.1 µB", "energy_from_the_grain_eV": -0.12, "dft_version": "0.2.0", "k_mesh": [4, 4, 2], "energy_eV": -1194895.2501479539, "stress_GPa": [[3.5599, -0.0, -0.0], [-0.0, 2.4009, 0.0525], [-0.0, 0.0525, -1.0251]], "total_site_moment_bohr_magnetons": 5.63, "start_made_by": "relaxation in the learned potential PET-OMat", "start_angstrom": {"symbols": ["Pt", "Pt", "Pt", "Pt", "Pt", "Pt", "Pt", "Pt", "Pt", "Pt", "Pt", "Pt", "Pt", "Pt", "Pt", "Pt", "Pt", "Pt", "Pt", "Pt", "Pt", "Pt", "Pt", "Pt", "Pt", "Pt", "Pt", "Pt", "Pt", "Pt", "Pt", "Pt", "Pt", "Pt", "Pt", "Pt", "Pt", "Pt", "Pt", "Pt", "Pt", "Pt", "Pt", "Pt", "Pt", "Pt", "Pt", "Pt", "Pt", "Pt", "Pt", "Pt", "Pt", "Pt", "Pt", "Pt", "Pt", "Pt", "Pt", "Pt", "Pt", "Pt", "Pt", "Pt", "Pt", "Pt", "Pt", "Pt", "Pt", "Pt", "Mn", "Pt", "Pt", "Pt", "Pt", "Pt", "Pt", "Pt", "Pt", "Pt", "Pt", "Pt", "Pt", "Pt", "Pt", "Pt", "Pt", "Pt", "Pt", "Pt", "Pt", "Pt", "Pt", "Pt", "Pt", "Pt"], "cell": [[8.357578, 0.0, 0.0], [0.0, 8.357578, 0.0], [0.0, -0.835758, 21.700238]], "positions": [[0.689173, 4.973319, 16.363722], [2.081107, 0.791487, 17.543649], [0.683237, 3.094502, 18.169078], [2.081107, 5.405946, 18.691582], [0.696712, -0.66745, 19.36233], [2.081107, 1.67706, 20.135531], [0.638694, 4.0566, 20.743277], [2.081107, 6.381529, 21.336643], [0.691267, 1.149981, 0.414146], [2.081107, 3.489372, 0.976896], [0.687451, 5.854814, 1.597918], [2.081107, 8.163859, 2.389409], [0.692927, 2.057641, 3.06647], [2.081107, 4.410685, 3.560536], [0.68383, 6.708711, 4.200382], [2.081107, 2.544652, 5.373834], [2.081107, 7.269121, 15.72201], [0.686786, 1.246733, 15.225165], [2.081107, 3.503539, 14.55179], [0.688586, 5.819573, 13.765273], [2.081107, -0.181203, 13.135877], [0.687584, 2.153587, 12.579031], [2.081107, 4.440273, 11.830294], [0.688028, 6.749855, 11.153442], [2.081107, 0.752363, 10.585378], [0.687916, 3.061164, 9.906346], [2.081107, 5.348451, 9.159659], [0.688177, 7.686588, 8.603797], [2.081107, 1.68378, 7.971583], [0.686573, 3.997067, 7.181046], [2.081107, 6.259939, 6.516623], [0.688472, 0.239609, 6.014757], [3.473041, 4.973319, 16.363722], [4.863202, 0.798921, 17.54706], [3.478977, 3.094502, 18.169078], [4.879872, 5.439254, 18.694844], [3.465502, -0.66745, 19.36233], [4.878182, 1.676498, 20.138338], [3.52352, 4.0566, 20.743277], [4.885123, 6.362157, 21.316924], [3.470947, 1.149981, 0.414146], [4.886136, 3.488479, 0.952696], [3.474763, 5.854814, 1.597918], [4.872021, 8.15537, 2.377277], [3.469287, 2.057641, 3.06647], [4.865782, 4.41138, 3.543362], [3.478384, 6.708711, 4.200382], [4.872622, 2.536311, 5.361945], [4.866654, 7.268745, 15.727774], [3.475428, 1.246733, 15.225165], [4.869386, 3.505741, 14.559919], [3.473628, 5.819573, 13.765273], [4.866663, -0.184092, 13.137611], [3.47463, 2.153587, 12.579031], [4.86725, 4.440179, 11.833202], [3.474186, 6.749855, 11.153442], [4.866456, 0.753472, 10.58837], [3.474298, 3.061164, 9.906346], [4.867083, 5.34699, 9.160316], [3.474037, 7.686588, 8.603797], [4.866737, 1.685201, 7.9708], [3.475641, 3.997067, 7.181046], [4.867108, 6.261631, 6.522592], [3.473743, 0.239609, 6.014757], [6.259896, 4.971796, 16.372633], [7.65659, 0.798921, 17.54706], [6.259896, 3.114948, 18.21288], [7.63992, 5.439254, 18.694844], [6.259896, -0.645484, 19.353387], [7.64161, 1.676498, 20.138338], [6.259896, 4.049536, 20.724004], [7.634669, 6.362157, 21.316924], [6.259896, 1.117305, 0.396874], [7.633656, 3.488479, 0.952696], [6.259896, 5.840037, 1.567535], [7.647771, 8.15537, 2.377277], [6.259896, 2.081697, 3.030119], [7.65401, 4.41138, 3.543362], [6.259896, 6.712655, 4.210883], [7.64717, 2.536311, 5.361945], [7.653139, 7.268745, 15.727774], [6.259896, 1.240172, 15.2247], [7.650406, 3.505741, 14.559919], [6.259896, 5.819377, 13.768474], [7.653129, -0.184092, 13.137611], [6.259896, 2.153644, 12.581738], [7.652542, 4.440179, 11.833202], [6.259896, 6.749649, 11.15458], [7.653336, 0.753472, 10.58837], [6.259896, 3.060717, 9.907564], [7.652709, 5.34699, 9.160316], [6.259896, 7.687153, 8.610078], [7.653055, 1.685201, 7.9708], [6.259896, 3.995821, 7.178809], [7.652684, 6.261631, 6.522592], [6.259896, 0.238504, 6.023744]]}, "relaxed_by_dft_angstrom": {"symbols": ["Pt", "Pt", "Pt", "Pt", "Pt", "Pt", "Pt", "Pt", "Pt", "Pt", "Pt", "Pt", "Pt", "Pt", "Pt", "Pt", "Pt", "Pt", "Pt", "Pt", "Pt", "Pt", "Pt", "Pt", "Pt", "Pt", "Pt", "Pt", "Pt", "Pt", "Pt", "Pt", "Pt", "Pt", "Pt", "Pt", "Pt", "Pt", "Pt", "Pt", "Pt", "Pt", "Pt", "Pt", "Pt", "Pt", "Pt", "Pt", "Pt", "Pt", "Pt", "Pt", "Pt", "Pt", "Pt", "Pt", "Pt", "Pt", "Pt", "Pt", "Pt", "Pt", "Pt", "Pt", "Pt", "Pt", "Pt", "Pt", "Pt", "Pt", "Mn", "Pt", "Pt", "Pt", "Pt", "Pt", "Pt", "Pt", "Pt", "Pt", "Pt", "Pt", "Pt", "Pt", "Pt", "Pt", "Pt", "Pt", "Pt", "Pt", "Pt", "Pt", "Pt", "Pt", "Pt", "Pt"], "cell": [[8.357578, 0.0, 0.0], [0.0, 8.357578, 0.0], [0.0, -0.835758, 21.700238]], "positions": [[0.688162, 4.9598, 16.366622], [2.081107, 0.793896, 17.537075], [0.685344, 3.0912, 18.179491], [2.081107, 5.402417, 18.69784], [0.698575, -0.668323, 19.355691], [2.081107, 1.668636, 20.137205], [0.648914, 4.055371, 20.74849], [2.081107, 6.389502, 21.338263], [0.6947, 1.156552, 0.421769], [2.081107, 3.501534, 0.982593], [0.686735, 5.863918, 1.599072], [2.081107, 8.159025, 2.392272], [0.695328, 2.048459, 3.070724], [2.081107, 4.411723, 3.558894], [0.683146, 6.705534, 4.208097], [2.081107, 2.548481, 5.373117], [2.081107, 7.259243, 15.727143], [0.687929, 1.240042, 15.220037], [2.081107, 3.500522, 14.550187], [0.687581, 5.816188, 13.768807], [2.081107, -0.183409, 13.13939], [0.687492, 2.151556, 12.57545], [2.081107, 4.440263, 11.832248], [0.687705, 6.751975, 11.157073], [2.081107, 0.75118, 10.583017], [0.688014, 3.062419, 9.905209], [2.081107, 5.351134, 9.165098], [0.688389, 7.688589, 8.602096], [2.081107, 1.686726, 7.970641], [0.687582, 4.000835, 7.180767], [2.081107, 6.264866, 6.521705], [0.687894, 0.245379, 6.012415], [3.474052, 4.9598, 16.366622], [4.861803, 0.806763, 17.541039], [3.47687, 3.0912, 18.179491], [4.872184, 5.447404, 18.690794], [3.463639, -0.668323, 19.355691], [4.875547, 1.665822, 20.141752], [3.5133, 4.055371, 20.74849], [4.882221, 6.368959, 21.312924], [3.467514, 1.156552, 0.421769], [4.883241, 3.489317, 0.959101], [3.475479, 5.863918, 1.599072], [4.872769, 8.150059, 2.376635], [3.466886, 2.048459, 3.070724], [4.861024, 4.411999, 3.537005], [3.479068, 6.705534, 4.208097], [4.875188, 2.542506, 5.360106], [4.865039, 7.264669, 15.730536], [3.474285, 1.240042, 15.220037], [4.870561, 3.501964, 14.559781], [3.474633, 5.816188, 13.768807], [4.866334, -0.184784, 13.139076], [3.474722, 2.151556, 12.57545], [4.866865, 4.439585, 11.83273], [3.474509, 6.751975, 11.157073], [4.867018, 0.753414, 10.583899], [3.4742, 3.062419, 9.905209], [4.866642, 5.350224, 9.163312], [3.473825, 7.688589, 8.602096], [4.867174, 1.688994, 7.967395], [3.474632, 4.000835, 7.180767], [4.865584, 6.26523, 6.528214], [3.47432, 0.245379, 6.012415], [6.259896, 4.982856, 16.374984], [7.657989, 0.806763, 17.541039], [6.259896, 3.106438, 18.184882], [7.647608, 5.447404, 18.690794], [6.259896, -0.644858, 19.349238], [7.644245, 1.665822, 20.141752], [6.259896, 4.037628, 20.696745], [7.637571, 6.368959, 21.312924], [6.259896, 1.115147, 0.400005], [7.636551, 3.489317, 0.959101], [6.259896, 5.84269, 1.568676], [7.647023, 8.150059, 2.376635], [6.259896, 2.076852, 3.027652], [7.658768, 4.411999, 3.537005], [6.259896, 6.705299, 4.220952], [7.644604, 2.542506, 5.360106], [7.654753, 7.264669, 15.730536], [6.259896, 1.23671, 15.220134], [7.649231, 3.501964, 14.559781], [6.259896, 5.81653, 13.767674], [7.653458, -0.184784, 13.139076], [6.259896, 2.152041, 12.578453], [7.652928, 4.439585, 11.83273], [6.259896, 6.751989, 11.157442], [7.652774, 0.753414, 10.583899], [6.259896, 3.062845, 9.905362], [7.65315, 5.350224, 9.163312], [6.259896, 7.689172, 8.607066], [7.652618, 1.688994, 7.967395], [6.259896, 4.002468, 7.179139], [7.654208, 6.26523, 6.528214], [6.259896, 0.242659, 6.020406]]}}, {"cell": "Σ9(221) tilt boundary with one Mn", "site": "in place of one Pt, 0.0 Å from site 5, with like sites only 2.76 Å apart, 12 neighbours at 2.74–2.86 Å and the next at 3.82, +4.1 µB", "energy_from_the_grain_eV": 0.016, "dft_version": "0.2.0", "k_mesh": [4, 4, 2], "energy_eV": -1194895.1137780661, "stress_GPa": [[3.5265, -0.0, -0.0], [-0.0, 2.3101, 0.1833], [-0.0, 0.1833, -0.9298]], "total_site_moment_bohr_magnetons": 5.29, "start_made_by": "relaxation in the learned potential PET-OMat", "start_angstrom": {"symbols": ["Pt", "Pt", "Pt", "Pt", "Pt", "Pt", "Pt", "Pt", "Pt", "Pt", "Pt", "Pt", "Pt", "Pt", "Pt", "Pt", "Pt", "Pt", "Pt", "Pt", "Pt", "Pt", "Pt", "Pt", "Pt", "Pt", "Pt", "Pt", "Pt", "Pt", "Pt", "Pt", "Pt", "Pt", "Pt", "Pt", "Pt", "Pt", "Pt", "Pt", "Mn", "Pt", "Pt", "Pt", "Pt", "Pt", "Pt", "Pt", "Pt", "Pt", "Pt", "Pt", "Pt", "Pt", "Pt", "Pt", "Pt", "Pt", "Pt", "Pt", "Pt", "Pt", "Pt", "Pt", "Pt", "Pt", "Pt", "Pt", "Pt", "Pt", "Pt", "Pt", "Pt", "Pt", "Pt", "Pt", "Pt", "Pt", "Pt", "Pt", "Pt", "Pt", "Pt", "Pt", "Pt", "Pt", "Pt", "Pt", "Pt", "Pt", "Pt", "Pt", "Pt", "Pt", "Pt", "Pt"], "cell": [[8.357578, 0.0, 0.0], [0.0, 8.357578, 0.0], [0.0, -0.835758, 21.700238]], "positions": [[0.690751, 4.987312, 16.370098], [2.084533, 0.798777, 17.549139], [0.678995, 3.090621, 18.160796], [2.079131, 5.416632, 18.6986], [0.689401, -0.675764, 19.348355], [2.098933, 1.636114, 20.147903], [0.685608, 4.009065, 20.762913], [2.090134, 6.398192, 21.346224], [0.736045, 1.110527, 0.400751], [2.099882, 3.417602, 0.977739], [0.686771, 5.866477, 1.597666], [2.100004, 8.194296, 2.36215], [0.689022, 2.075186, 3.058775], [2.079518, 4.414983, 3.55645], [0.67999, 6.692085, 4.202645], [2.081754, 2.528991, 5.366651], [2.081504, 7.27941, 15.723068], [0.687563, 1.258184, 15.225323], [2.082448, 3.517112, 14.559341], [0.688957, 5.828252, 13.763425], [2.080852, -0.174224, 13.135217], [0.688708, 2.162861, 12.580388], [2.081443, 4.447218, 11.831026], [0.688558, 6.756733, 11.151789], [2.081072, 0.759376, 10.585133], [0.688541, 3.067287, 9.905802], [2.081796, 5.353093, 9.157358], [0.689759, 7.693418, 8.602745], [2.081178, 1.688413, 7.97008], [0.688743, 4.00353, 7.180396], [2.083931, 6.26286, 6.512301], [0.689051, 0.238755, 6.008598], [3.474037, 4.985475, 16.375374], [4.86354, 0.798777, 17.549139], [3.474037, 3.093303, 18.183864], [4.868942, 5.416632, 18.6986], [3.474037, -0.659161, 19.385036], [4.849141, 1.636114, 20.147903], [3.474037, 4.054701, 20.761827], [4.85794, 6.398192, 21.346224], [3.474037, 1.115407, 0.37303], [4.848191, 3.417602, 0.977739], [3.474037, 5.843436, 1.602436], [4.848069, 8.194296, 2.36215], [3.474037, 2.111609, 3.014055], [4.868555, 4.414983, 3.55645], [3.474037, 6.73176, 4.18005], [4.86632, 2.528991, 5.366651], [4.866569, 7.27941, 15.723068], [3.474037, 1.254349, 15.225837], [4.865626, 3.517112, 14.559341], [3.474037, 5.827873, 13.76622], [4.867222, -0.174224, 13.135217], [3.474037, 2.161819, 12.580413], [4.86663, 4.447218, 11.831026], [3.474037, 6.756379, 11.152397], [4.867002, 0.759376, 10.585133], [3.474037, 3.067319, 9.905332], [4.866278, 5.353093, 9.157358], [3.474037, 7.689767, 8.602647], [4.866895, 1.688413, 7.97008], [3.474037, 3.998974, 7.176023], [4.864143, 6.26286, 6.512301], [3.474037, 0.239366, 6.013682], [6.257322, 4.987312, 16.370098], [7.652826, 0.788367, 17.540711], [6.269079, 3.090621, 18.160796], [7.652826, 5.411765, 18.692684], [6.258673, -0.675764, 19.348355], [7.652826, 1.621264, 20.137825], [6.262465, 4.009065, 20.762913], [7.652826, 6.384641, 21.331624], [6.212029, 1.110527, 0.400751], [7.652826, 3.422672, 0.983808], [6.261303, 5.866477, 1.597666], [7.652826, 8.18316, 2.380246], [6.259052, 2.075186, 3.058775], [7.652826, 4.409253, 3.547353], [6.268083, 6.692085, 4.202645], [7.652826, 2.539485, 5.370435], [7.652826, 7.27627, 15.713831], [6.260511, 1.258184, 15.225323], [7.652826, 3.519403, 14.557604], [6.259116, 5.828252, 13.763425], [7.652826, -0.172825, 13.132184], [6.259366, 2.162861, 12.580388], [7.652826, 4.447745, 11.82992], [6.259515, 6.756733, 11.151789], [7.652826, 0.76065, 10.585369], [6.259532, 3.067287, 9.905802], [7.652826, 5.354336, 9.16034], [6.258314, 7.693418, 8.602745], [7.652826, 1.689423, 7.969713], [6.25933, 4.00353, 7.180396], [7.652826, 6.270713, 6.528154], [6.259022, 0.238755, 6.008598]]}, "relaxed_by_dft_angstrom": {"symbols": ["Pt", "Pt", "Pt", "Pt", "Pt", "Pt", "Pt", "Pt", "Pt", "Pt", "Pt", "Pt", "Pt", "Pt", "Pt", "Pt", "Pt", "Pt", "Pt", "Pt", "Pt", "Pt", "Pt", "Pt", "Pt", "Pt", "Pt", "Pt", "Pt", "Pt", "Pt", "Pt", "Pt", "Pt", "Pt", "Pt", "Pt", "Pt", "Pt", "Pt", "Mn", "Pt", "Pt", "Pt", "Pt", "Pt", "Pt", "Pt", "Pt", "Pt", "Pt", "Pt", "Pt", "Pt", "Pt", "Pt", "Pt", "Pt", "Pt", "Pt", "Pt", "Pt", "Pt", "Pt", "Pt", "Pt", "Pt", "Pt", "Pt", "Pt", "Pt", "Pt", "Pt", "Pt", "Pt", "Pt", "Pt", "Pt", "Pt", "Pt", "Pt", "Pt", "Pt", "Pt", "Pt", "Pt", "Pt", "Pt", "Pt", "Pt", "Pt", "Pt", "Pt", "Pt", "Pt", "Pt"], "cell": [[8.357578, 0.0, 0.0], [0.0, 8.357578, 0.0], [0.0, -0.835758, 21.700238]], "positions": [[0.691379, 4.992301, 16.372176], [2.083973, 0.802411, 17.544069], [0.678418, 3.09402, 18.152729], [2.079084, 5.420912, 18.704161], [0.687666, -0.675284, 19.345687], [2.094101, 1.63842, 20.139734], [0.680328, 3.996793, 20.760796], [2.083474, 6.389704, 21.341769], [0.733642, 1.107953, 0.403946], [2.093998, 3.428743, 0.97646], [0.685507, 5.869464, 1.596074], [2.09319, 8.185438, 2.382734], [0.689485, 2.072267, 3.054461], [2.076083, 4.412756, 3.554025], [0.676365, 6.681305, 4.212553], [2.082084, 2.528351, 5.364732], [2.082548, 7.277958, 15.723382], [0.688174, 1.258696, 15.222568], [2.082128, 3.517523, 14.559797], [0.689448, 5.828537, 13.765312], [2.081372, -0.173074, 13.136781], [0.688765, 2.163023, 12.577898], [2.08103, 4.447138, 11.831566], [0.688509, 6.759219, 11.155437], [2.081499, 0.759857, 10.581644], [0.68851, 3.068655, 9.904706], [2.081393, 5.355788, 9.160657], [0.689834, 7.695282, 8.602254], [2.082436, 1.691088, 7.968124], [0.687896, 4.003679, 7.179963], [2.082991, 6.264296, 6.518299], [0.68916, 0.240074, 6.005883], [3.474037, 4.984398, 16.378484], [4.864101, 0.802411, 17.544069], [3.474037, 3.095692, 18.187457], [4.86899, 5.420912, 18.704161], [3.474037, -0.65525, 19.381019], [4.853972, 1.63842, 20.139734], [3.474037, 4.053, 20.765901], [4.8646, 6.389704, 21.341769], [3.474037, 1.113523, 0.38055], [4.854076, 3.428743, 0.97646], [3.474037, 5.851673, 1.603902], [4.854884, 8.185438, 2.382734], [3.474037, 2.119511, 3.007728], [4.87199, 4.412756, 3.554025], [3.474037, 6.710219, 4.191802], [4.865989, 2.528351, 5.364732], [4.865525, 7.277958, 15.723382], [3.474037, 1.254593, 15.224372], [4.865946, 3.517523, 14.559797], [3.474037, 5.826433, 13.767366], [4.866701, -0.173074, 13.136781], [3.474037, 2.161688, 12.578912], [4.867044, 4.447138, 11.831566], [3.474037, 6.758224, 11.155208], [4.866574, 0.759857, 10.581644], [3.474037, 3.069789, 9.904121], [4.86668, 5.355788, 9.160657], [3.474037, 7.692333, 8.599388], [4.865638, 1.691088, 7.968124], [3.474037, 4.003493, 7.175792], [4.865083, 6.264296, 6.518299], [3.474037, 0.240488, 6.006886], [6.256695, 4.992301, 16.372176], [7.652826, 0.791041, 17.53357], [6.269656, 3.09402, 18.152729], [7.652826, 5.412071, 18.695543], [6.260408, -0.675284, 19.345687], [7.652826, 1.608803, 20.128638], [6.267746, 3.996793, 20.760796], [7.652826, 6.382144, 21.329006], [6.214431, 1.107953, 0.403946], [7.652826, 3.420948, 0.980949], [6.262566, 5.869464, 1.596074], [7.652826, 8.178207, 2.38525], [6.258589, 2.072267, 3.054461], [7.652826, 4.407948, 3.541319], [6.271709, 6.681305, 4.212553], [7.652826, 2.541293, 5.364618], [7.652826, 7.276789, 15.713732], [6.2599, 1.258696, 15.222568], [7.652826, 3.519679, 14.558258], [6.258626, 5.828537, 13.765312], [7.652826, -0.171213, 13.133358], [6.259309, 2.163023, 12.577898], [7.652826, 4.44822, 11.831093], [6.259564, 6.759219, 11.155437], [7.652826, 0.761611, 10.582403], [6.259563, 3.068655, 9.904706], [7.652826, 5.356293, 9.164465], [6.25824, 7.695282, 8.602254], [7.652826, 1.690728, 7.96738], [6.260178, 4.003679, 7.179963], [7.652826, 6.274498, 6.538485], [6.258913, 0.240074, 6.005883]]}}, {"cell": "Σ9(221) tilt boundary with one Mn", "site": "in place of one Pt, 0.0 Å from site 10, with like sites only 2.77 Å apart, 12 neighbours at 2.71–2.81 Å and the next at 3.90, +4.1 µB", "energy_from_the_grain_eV": 0.202, "dft_version": "0.2.0", "k_mesh": [4, 4, 2], "energy_eV": -1194894.927785924, "stress_GPa": [[3.5617, -0.0, -0.0], [-0.0, 2.369, 0.059], [-0.0, 0.059, -0.9566]], "total_site_moment_bohr_magnetons": 5.2, "start_made_by": "relaxation in the learned potential PET-OMat", "start_angstrom": {"symbols": ["Pt", "Pt", "Pt", "Pt", "Pt", "Pt", "Pt", "Pt", "Pt", "Pt", "Pt", "Pt", "Pt", "Pt", "Pt", "Pt", "Pt", "Pt", "Pt", "Pt", "Pt", "Pt", "Pt", "Pt", "Pt", "Pt", "Pt", "Pt", "Pt", "Pt", "Pt", "Pt", "Pt", "Pt", "Pt", "Pt", "Pt", "Pt", "Pt", "Pt", "Pt", "Pt", "Pt", "Pt", "Pt", "Pt", "Pt", "Pt", "Pt", "Pt", "Pt", "Pt", "Pt", "Pt", "Pt", "Pt", "Pt", "Pt", "Pt", "Pt", "Pt", "Pt", "Pt", "Pt", "Pt", "Pt", "Pt", "Pt", "Pt", "Pt", "Pt", "Pt", "Pt", "Pt", "Pt", "Pt", "Pt", "Pt", "Pt", "Pt", "Pt", "Pt", "Pt", "Mn", "Pt", "Pt", "Pt", "Pt", "Pt", "Pt", "Pt", "Pt", "Pt", "Pt", "Pt", "Pt"], "cell": [[8.357578, 0.0, 0.0], [0.0, 8.357578, 0.0], [0.0, -0.835758, 21.700238]], "positions": [[0.688315, 4.952513, 16.359066], [2.081107, 0.783586, 17.520947], [0.68834, 3.0803, 18.170828], [2.081107, 5.41562, 18.668903], [0.687031, -0.671503, 19.330158], [2.081107, 1.642424, 20.12951], [0.687717, 4.046972, 20.748712], [2.081107, 6.38581, 21.320659], [0.687842, 1.114602, 0.405805], [2.081107, 3.452797, 0.981327], [0.687945, 5.858179, 1.598263], [2.081107, 8.175818, 2.394981], [0.687578, 2.085409, 3.062528], [2.081107, 4.420147, 3.559592], [0.687169, 6.715319, 4.201288], [2.081107, 2.543569, 5.371544], [2.081107, 7.239972, 15.702427], [0.692386, 1.223776, 15.199116], [2.081107, 3.522412, 14.534035], [0.637224, 5.830142, 13.765577], [2.081107, -0.185321, 13.128033], [0.688834, 2.179662, 12.568369], [2.081107, 4.47274, 11.838835], [0.68734, 6.758703, 11.159056], [2.081107, 0.76141, 10.584718], [0.692016, 3.062096, 9.904826], [2.081107, 5.352724, 9.164418], [0.686312, 7.686932, 8.606384], [2.081107, 1.678872, 7.96395], [0.68682, 4.000028, 7.193486], [2.081107, 6.260393, 6.51977], [0.689561, 0.240809, 6.01868], [3.4739, 4.952513, 16.359066], [4.87189, 0.796076, 17.527723], [3.473874, 3.0803, 18.170828], [4.868303, 5.418588, 18.666102], [3.475183, -0.671503, 19.330158], [4.867879, 1.645945, 20.131096], [3.474497, 4.046972, 20.748712], [4.867036, 6.385494, 21.322409], [3.474372, 1.114602, 0.405805], [4.867573, 3.453262, 0.982527], [3.47427, 5.858179, 1.598263], [4.867223, 8.174415, 2.396738], [3.474636, 2.085409, 3.062528], [4.866759, 4.417955, 3.561797], [3.475045, 6.715319, 4.201288], [4.867048, 2.545717, 5.379031], [4.863035, 7.250701, 15.706289], [3.469828, 1.223776, 15.199116], [4.880859, 3.538182, 14.534957], [3.52499, 5.830142, 13.765577], [4.881281, -0.198694, 13.14494], [3.47338, 2.179662, 12.568369], [4.888609, 4.466571, 11.865873], [3.474875, 6.758703, 11.159056], [4.868041, 0.747752, 10.593928], [3.470198, 3.062096, 9.904826], [4.870236, 5.353569, 9.185084], [3.475902, 7.686932, 8.606384], [4.870977, 1.68488, 7.978854], [3.475394, 4.000028, 7.193486], [4.868395, 6.264946, 6.52691], [3.472653, 0.240809, 6.01868], [6.259896, 4.9941, 16.34481], [7.647902, 0.796076, 17.527723], [6.259896, 3.092561, 18.154637], [7.65149, 5.418588, 18.666102], [6.259896, -0.671317, 19.336205], [7.651913, 1.645945, 20.131096], [6.259896, 4.045275, 20.744872], [7.652757, 6.385494, 21.322409], [6.259896, 1.114767, 0.408126], [7.652219, 3.453262, 0.982527], [6.259896, 5.856469, 1.597941], [7.652569, 8.174415, 2.396738], [6.259896, 2.082954, 3.06653], [7.653034, 4.417955, 3.561797], [6.259896, 6.711644, 4.202251], [7.652744, 2.545717, 5.379031], [7.656758, 7.250701, 15.706289], [6.259896, 1.266989, 15.220345], [7.638933, 3.538182, 14.534957], [6.259896, 5.85509, 13.768883], [7.638512, -0.198694, 13.14494], [6.259896, 2.145498, 12.585524], [7.631183, 4.466571, 11.865873], [6.259896, 6.747774, 11.198273], [7.651751, 0.747752, 10.593928], [6.259896, 3.066283, 9.934787], [7.649556, 5.353569, 9.185084], [6.259896, 7.689084, 8.603568], [7.648815, 1.68488, 7.978854], [6.259896, 4.00184, 7.203222], [7.651398, 6.264946, 6.52691], [6.259896, 0.244856, 6.011294]]}, "relaxed_by_dft_angstrom": {"symbols": ["Pt", "Pt", "Pt", "Pt", "Pt", "Pt", "Pt", "Pt", "Pt", "Pt", "Pt", "Pt", "Pt", "Pt", "Pt", "Pt", "Pt", "Pt", "Pt", "Pt", "Pt", "Pt", "Pt", "Pt", "Pt", "Pt", "Pt", "Pt", "Pt", "Pt", "Pt", "Pt", "Pt", "Pt", "Pt", "Pt", "Pt", "Pt", "Pt", "Pt", "Pt", "Pt", "Pt", "Pt", "Pt", "Pt", "Pt", "Pt", "Pt", "Pt", "Pt", "Pt", "Pt", "Pt", "Pt", "Pt", "Pt", "Pt", "Pt", "Pt", "Pt", "Pt", "Pt", "Pt", "Pt", "Pt", "Pt", "Pt", "Pt", "Pt", "Pt", "Pt", "Pt", "Pt", "Pt", "Pt", "Pt", "Pt", "Pt", "Pt", "Pt", "Pt", "Pt", "Mn", "Pt", "Pt", "Pt", "Pt", "Pt", "Pt", "Pt", "Pt", "Pt", "Pt", "Pt", "Pt"], "cell": [[8.357578, 0.0, 0.0], [0.0, 8.357578, 0.0], [0.0, -0.835758, 21.700238]], "positions": [[0.687994, 4.947917, 16.363651], [2.081107, 0.799825, 17.515526], [0.68626, 3.082643, 18.178494], [2.081107, 5.419797, 18.669836], [0.689192, -0.664228, 19.327826], [2.081107, 1.643304, 20.131615], [0.687861, 4.048917, 20.750824], [2.081107, 6.388035, 21.320626], [0.688887, 1.114041, 0.408249], [2.081107, 3.453296, 0.981609], [0.68719, 5.858035, 1.596981], [2.081107, 8.168456, 2.397288], [0.688163, 2.076588, 3.062378], [2.081107, 4.414756, 3.55268], [0.68657, 6.700288, 4.20423], [2.081107, 2.548143, 5.370948], [2.081107, 7.236392, 15.711318], [0.693911, 1.212801, 15.191101], [2.081107, 3.514283, 14.532679], [0.643502, 5.823711, 13.770237], [2.081107, -0.187707, 13.124815], [0.691391, 2.17913, 12.560067], [2.081107, 4.477966, 11.830665], [0.6886, 6.764473, 11.158294], [2.081107, 0.76086, 10.574225], [0.695473, 3.062572, 9.896879], [2.081107, 5.361354, 9.162819], [0.686042, 7.692424, 8.595785], [2.081107, 1.679847, 7.953949], [0.685794, 4.004093, 7.194942], [2.081107, 6.258564, 6.518202], [0.690821, 0.24235, 6.005711], [3.47422, 4.947917, 16.363651], [4.874238, 0.809937, 17.526645], [3.475954, 3.082643, 18.178494], [4.863736, 5.429215, 18.673973], [3.473022, -0.664228, 19.327826], [4.867604, 1.646083, 20.135964], [3.474353, 4.048917, 20.750824], [4.86678, 6.389559, 21.322487], [3.473327, 1.114041, 0.408249], [4.866891, 3.452591, 0.983102], [3.475025, 5.858035, 1.596981], [4.866904, 8.167553, 2.398503], [3.474051, 2.076588, 3.062378], [4.867523, 4.410249, 3.556294], [3.475645, 6.700288, 4.20423], [4.867276, 2.547203, 5.378849], [4.852781, 7.252105, 15.720386], [3.468303, 1.212801, 15.191101], [4.876761, 3.524178, 14.542268], [3.518712, 5.823711, 13.770237], [4.876633, -0.198132, 13.143579], [3.470823, 2.17913, 12.560067], [4.883626, 4.463266, 11.861966], [3.473614, 6.764473, 11.158294], [4.866967, 0.748642, 10.587538], [3.466741, 3.062572, 9.896879], [4.870791, 5.359625, 9.190812], [3.476173, 7.692424, 8.595785], [4.871898, 1.689152, 7.973722], [3.47642, 4.004093, 7.194942], [4.867432, 6.268668, 6.531641], [3.471393, 0.24235, 6.005711], [6.259896, 4.993529, 16.366017], [7.645554, 0.809937, 17.526645], [6.259896, 3.098194, 18.17385], [7.656056, 5.429215, 18.673973], [6.259896, -0.663176, 19.336194], [7.652188, 1.646083, 20.135964], [6.259896, 4.050145, 20.752229], [7.653012, 6.389559, 21.322487], [6.259896, 1.114775, 0.412605], [7.652902, 3.452591, 0.983102], [6.259896, 5.857416, 1.598267], [7.652888, 8.167553, 2.398503], [6.259896, 2.073412, 3.066339], [7.652269, 4.410249, 3.556294], [6.259896, 6.696152, 4.20592], [7.652516, 2.547203, 5.378849], [7.667011, 7.252105, 15.720386], [6.259896, 1.251944, 15.207078], [7.643032, 3.524178, 14.542268], [6.259896, 5.849662, 13.794074], [7.643159, -0.198132, 13.143579], [6.259896, 2.142381, 12.582376], [7.636166, 4.463266, 11.861966], [6.259896, 6.752949, 11.194405], [7.652825, 0.748642, 10.587538], [6.259896, 3.067844, 9.935627], [7.649001, 5.359625, 9.190812], [6.259896, 7.698155, 8.591284], [7.647894, 1.689152, 7.973722], [6.259896, 4.007314, 7.20576], [7.65236, 6.268668, 6.531641], [6.259896, 0.246276, 6.000137]]}}, {"cell": "clean Σ5(100) twist boundary", "k_mesh": [4, 4, 2], "energy_eV": -1253672.4821451278, "stress_GPa": [[2.4129, -0.0, 0.0], [-0.0, 2.4129, -0.0], [0.0, -0.0, -0.9947]], "total_site_moment_bohr_magnetons": 0.0, "start_made_by": "relaxation in the learned potential PET-OMat", "start_angstrom": {"symbols": ["Pt", "Pt", "Pt", "Pt", "Pt", "Pt", "Pt", "Pt", "Pt", "Pt", "Pt", "Pt", "Pt", "Pt", "Pt", "Pt", "Pt", "Pt", "Pt", "Pt", "Pt", "Pt", "Pt", "Pt", "Pt", "Pt", "Pt", "Pt", "Pt", "Pt", "Pt", "Pt", "Pt", "Pt", "Pt", "Pt", "Pt", "Pt", "Pt", "Pt", "Pt", "Pt", "Pt", "Pt", "Pt", "Pt", "Pt", "Pt", "Pt", "Pt", "Pt", "Pt", "Pt", "Pt", "Pt", "Pt", "Pt", "Pt", "Pt", "Pt", "Pt", "Pt", "Pt", "Pt", "Pt", "Pt", "Pt", "Pt", "Pt", "Pt", "Pt", "Pt", "Pt", "Pt", "Pt", "Pt", "Pt", "Pt", "Pt", "Pt", "Pt", "Pt", "Pt", "Pt", "Pt", "Pt", "Pt", "Pt", "Pt", "Pt", "Pt", "Pt", "Pt", "Pt", "Pt", "Pt", "Pt", "Pt", "Pt", "Pt"], "cell": [[8.357578, -2.785859, 0.0], [2.785859, 8.357578, 0.0], [0.0, 0.0, 20.254744]], "positions": [[8.416863, 2.806473, 16.38125], [2.733292, 2.79215, 16.38125], [2.79638, 5.529245, 16.38125], [5.575078, 2.799312, 16.063227], [8.353775, 0.069378, 16.38125], [9.761777, 4.234107, 18.28281], [4.224013, 4.184331, 18.28281], [6.926142, 1.414292, 18.28281], [1.388378, 1.364517, 18.28281], [1.396289, 4.192241, 18.35527], [8.360937, -2.772407, 0.010568], [8.36079, -0.001973, 0.010568], [8.345511, 2.799459, 0.010568], [2.804644, 2.799164, 0.010568], [2.789365, 5.600597, 0.010568], [1.388378, 1.364517, 1.993071], [9.753866, 1.406382, 1.92061], [9.761777, 4.234107, 1.993071], [4.224013, 4.184331, 1.993071], [6.926142, 1.414292, 1.993071], [2.733292, 2.79215, 3.894631], [2.79638, 5.529245, 3.894631], [8.360937, -2.772407, 4.212654], [8.353775, 0.069378, 3.894631], [8.416863, 2.806473, 3.894631], [3.107089, 6.461373, 14.022003], [8.043066, -0.862749, 14.022003], [7.484735, 3.117183, 14.022003], [9.753866, 1.406382, 14.340026], [3.66542, 2.481441, 14.022003], [7.842003, 1.109005, 12.120443], [1.693665, 2.280378, 12.120443], [9.45649, 3.318245, 12.120443], [3.308152, 4.489618, 12.120443], [8.360937, -2.772407, 12.047982], [9.753866, 1.406382, 10.13794], [3.612547, 2.529863, 10.13794], [3.058666, 6.4085, 10.13794], [8.091489, -0.809877, 10.13794], [7.537608, 3.06876, 10.13794], [3.308152, 4.489618, 8.155438], [5.575078, 2.799312, 8.227898], [7.842003, 1.109005, 8.155438], [1.693665, 2.280378, 8.155438], [9.45649, 3.318245, 8.155438], [8.043066, -0.862749, 6.253878], [7.484735, 3.117183, 6.253878], [9.753866, 1.406382, 5.935855], [3.66542, 2.481441, 6.253878], [3.107089, 6.461373, 6.253878], [2.845144, 0.020614, 16.38125], [8.305011, 5.578009, 16.38125], [5.582239, -0.042474, 16.38125], [8.360937, -2.772407, 16.063227], [5.567916, 5.641097, 16.38125], [4.190058, 1.448247, 18.28281], [7.009873, -1.387388, 18.28281], [4.140283, 6.986011, 18.28281], [6.960097, 4.150376, 18.28281], [4.182148, -1.379477, 18.35527], [5.575078, 2.799312, 0.010568], [5.57493, 5.569745, 0.010568], [2.773793, 0.0136, 0.010568], [8.376362, 5.585024, 0.010568], [5.575225, 0.028878, 0.010568], [6.960097, 4.150376, 1.993071], [4.182148, -1.379477, 1.92061], [4.190058, 1.448247, 1.993071], [7.009873, -1.387388, 1.993071], [4.140283, 6.986011, 1.993071], [8.305011, 5.578009, 3.894631], [5.582239, -0.042474, 3.894631], [5.575078, 2.799312, 4.212654], [5.567916, 5.641097, 3.894631], [2.845144, 0.020614, 3.894631], [5.892948, 0.889654, 14.022003], [5.257207, 4.708969, 14.022003], [1.913017, 0.331323, 14.022003], [4.182148, -1.379477, 14.340026], [9.237138, 5.2673, 14.022003], [5.056144, 6.680724, 12.120443], [7.265384, 5.066238, 12.120443], [3.884771, 0.532386, 12.120443], [6.094011, -1.0821, 12.120443], [5.575078, 2.799312, 12.047982], [4.182148, -1.379477, 10.13794], [9.184266, 5.315723, 10.13794], [5.844526, 0.836781, 10.13794], [5.305629, 4.761842, 10.13794], [1.965889, 0.282901, 10.13794], [6.094011, -1.0821, 8.155438], [8.360937, -2.772407, 8.227898], [5.056144, 6.680724, 8.155438], [7.265384, 5.066238, 8.155438], [3.884771, 0.532386, 8.155438], [5.257207, 4.708969, 6.253878], [1.913017, 0.331323, 6.253878], [4.182148, -1.379477, 5.935855], [9.237138, 5.2673, 6.253878], [5.892948, 0.889654, 6.253878]]}, "relaxed_by_dft_angstrom": {"symbols": ["Pt", "Pt", "Pt", "Pt", "Pt", "Pt", "Pt", "Pt", "Pt", "Pt", "Pt", "Pt", "Pt", "Pt", "Pt", "Pt", "Pt", "Pt", "Pt", "Pt", "Pt", "Pt", "Pt", "Pt", "Pt", "Pt", "Pt", "Pt", "Pt", "Pt", "Pt", "Pt", "Pt", "Pt", "Pt", "Pt", "Pt", "Pt", "Pt", "Pt", "Pt", "Pt", "Pt", "Pt", "Pt", "Pt", "Pt", "Pt", "Pt", "Pt", "Pt", "Pt", "Pt", "Pt", "Pt", "Pt", "Pt", "Pt", "Pt", "Pt", "Pt", "Pt", "Pt", "Pt", "Pt", "Pt", "Pt", "Pt", "Pt", "Pt", "Pt", "Pt", "Pt", "Pt", "Pt", "Pt", "Pt", "Pt", "Pt", "Pt", "Pt", "Pt", "Pt", "Pt", "Pt", "Pt", "Pt", "Pt", "Pt", "Pt", "Pt", "Pt", "Pt", "Pt", "Pt", "Pt", "Pt", "Pt", "Pt", "Pt"], "cell": [[8.357578, -2.785859, 0.0], [2.785859, 8.357578, 0.0], [0.0, 0.0, 20.254744]], "positions": [[8.420555, 2.809846, 16.383291], [2.7296, 2.788777, 16.383291], [2.799753, 5.525553, 16.383291], [5.575078, 2.799312, 16.02925], [8.350402, 0.07307, 16.383291], [9.752574, 4.247241, 18.284519], [4.237148, 4.193533, 18.284519], [6.913007, 1.40509, 18.284519], [1.397581, 1.351382, 18.284519], [1.396289, 4.192241, 18.360767], [8.360937, -2.772407, 0.010568], [8.372102, -0.00792, 0.010568], [8.339564, 2.788147, 0.010568], [2.810591, 2.810477, 0.010568], [2.778053, 5.606543, 0.010568], [1.397581, 1.351382, 1.991362], [9.753867, 1.406382, 1.915114], [9.752574, 4.247241, 1.991362], [4.237148, 4.193533, 1.991362], [6.913007, 1.40509, 1.991362], [2.7296, 2.788777, 3.892589], [2.799753, 5.525553, 3.892589], [8.360937, -2.772407, 4.246631], [8.350402, 0.07307, 3.892589], [8.420555, 2.809846, 3.892589], [3.112002, 6.462302, 14.019961], [8.038153, -0.863679, 14.019961], [7.483805, 3.122096, 14.019961], [9.753867, 1.406382, 14.374003], [3.66635, 2.476527, 14.019961], [7.84699, 1.093762, 12.118734], [1.708908, 2.285364, 12.118734], [9.441247, 3.313259, 12.118734], [3.303165, 4.504861, 12.118734], [8.360937, -2.772407, 12.042486], [9.753867, 1.406382, 10.13794], [3.614577, 2.542481, 10.13794], [3.046048, 6.41053, 10.13794], [8.104107, -0.811906, 10.13794], [7.535578, 3.056142, 10.13794], [3.303165, 4.504861, 8.157147], [5.575078, 2.799312, 8.233395], [7.84699, 1.093762, 8.157147], [1.708908, 2.285364, 8.157147], [9.441247, 3.313259, 8.157147], [8.038153, -0.863679, 6.255919], [7.483805, 3.122096, 6.255919], [9.753867, 1.406382, 5.901878], [3.66635, 2.476527, 6.255919], [3.112002, 6.462302, 6.255919], [2.848836, 0.023987, 16.383291], [8.301319, 5.574636, 16.383291], [5.585612, -0.046166, 16.383291], [8.360937, -2.772407, 16.02925], [5.564543, 5.644789, 16.383291], [4.180856, 1.461382, 18.284519], [7.023007, -1.378185, 18.284519], [4.127148, 6.976808, 18.284519], [6.969299, 4.137241, 18.284519], [4.182148, -1.379477, 18.360767], [5.575078, 2.799312, 0.010568], [5.586243, 5.563799, 0.010568], [2.767846, 0.002287, 0.010568], [8.382309, 5.596336, 0.010568], [5.563913, 0.034825, 0.010568], [6.969299, 4.137241, 1.991362], [4.182148, -1.379477, 1.915114], [4.180856, 1.461382, 1.991362], [7.023007, -1.378185, 1.991362], [4.127148, 6.976808, 1.991362], [8.301319, 5.574636, 3.892589], [5.585612, -0.046166, 3.892589], [5.575078, 2.799312, 4.246631], [5.564543, 5.644789, 3.892589], [2.848836, 0.023987, 3.892589], [5.897862, 0.890584, 14.019961], [5.252293, 4.70804, 14.019961], [1.912087, 0.336237, 14.019961], [4.182148, -1.379477, 14.374003], [9.238068, 5.262387, 14.019961], [5.06113, 6.665481, 12.118734], [7.280627, 5.071224, 12.118734], [3.869528, 0.5274, 12.118734], [6.089025, -1.066858, 12.118734], [5.575078, 2.799312, 12.042486], [4.182148, -1.379477, 10.13794], [9.186296, 5.328341, 10.13794], [5.831908, 0.838811, 10.13794], [5.318247, 4.759812, 10.13794], [1.963859, 0.270283, 10.13794], [6.089025, -1.066858, 8.157147], [8.360937, -2.772407, 8.233395], [5.06113, 6.665481, 8.157147], [7.280627, 5.071224, 8.157147], [3.869528, 0.5274, 8.157147], [5.252293, 4.70804, 6.255919], [1.912087, 0.336237, 6.255919], [4.182148, -1.379477, 5.901878], [9.238068, 5.262387, 6.255919], [5.897862, 0.890584, 6.255919]]}}, {"cell": "Σ5(100) twist boundary with one Mn", "site": "in place of one Pt, 0.0 Å from site 4, 12 neighbours at 2.73–2.74 Å and the next at 3.95, +4.0 µB", "energy_from_the_grain_eV": -0.026, "dft_version": "0.2.0", "k_mesh": [4, 4, 2], "energy_eV": -1245041.8146341308, "stress_GPa": [[2.6401, -0.0, -0.0], [-0.0, 2.6401, -0.0], [-0.0, -0.0, -0.87]], "total_site_moment_bohr_magnetons": 6.07, "start_made_by": "relaxation in the learned potential PET-OMat", "start_angstrom": {"symbols": ["Pt", "Pt", "Pt", "Pt", "Pt", "Pt", "Pt", "Pt", "Pt", "Pt", "Mn", "Pt", "Pt", "Pt", "Pt", "Pt", "Pt", "Pt", "Pt", "Pt", "Pt", "Pt", "Pt", "Pt", "Pt", "Pt", "Pt", "Pt", "Pt", "Pt", "Pt", "Pt", "Pt", "Pt", "Pt", "Pt", "Pt", "Pt", "Pt", "Pt", "Pt", "Pt", "Pt", "Pt", "Pt", "Pt", "Pt", "Pt", "Pt", "Pt", "Pt", "Pt", "Pt", "Pt", "Pt", "Pt", "Pt", "Pt", "Pt", "Pt", "Pt", "Pt", "Pt", "Pt", "Pt", "Pt", "Pt", "Pt", "Pt", "Pt", "Pt", "Pt", "Pt", "Pt", "Pt", "Pt", "Pt", "Pt", "Pt", "Pt", "Pt", "Pt", "Pt", "Pt", "Pt", "Pt", "Pt", "Pt", "Pt", "Pt", "Pt", "Pt", "Pt", "Pt", "Pt", "Pt", "Pt", "Pt", "Pt", "Pt"], "cell": [[8.357578, -2.785859, 0.0], [2.785859, 8.357578, 0.0], [0.0, 0.0, 20.254744]], "positions": [[8.410032, 2.795782, 16.391478], [2.741557, 2.809779, 16.391478], [2.799988, 5.547532, 16.40659], [5.575795, 2.80278, 16.034979], [8.351601, 0.058029, 16.40659], [9.768687, 4.268227, 18.315802], [4.234962, 4.208168, 18.297699], [6.916627, 1.397393, 18.297699], [1.382902, 1.337333, 18.315802], [1.397006, 4.19571, 18.379844], [8.361654, -2.768938, 0.01531], [8.385785, -0.045313, 0.01531], [8.339094, 2.803792, 0.01531], [2.812495, 2.801768, 0.01531], [2.765804, 5.650874, 0.01531], [1.382902, 1.337333, 1.969563], [9.754584, 1.409851, 1.905521], [9.768687, 4.268227, 1.969563], [4.234962, 4.208168, 1.987666], [6.916627, 1.397393, 1.987666], [2.741557, 2.809779, 3.893887], [2.799988, 5.547532, 3.878775], [8.361654, -2.768938, 4.243345], [8.351601, 0.058029, 3.878775], [8.410032, 2.795782, 3.893887], [3.108495, 6.462495, 14.02946], [8.043094, -0.856936, 14.02946], [7.484797, 3.129635, 14.024831], [9.754584, 1.409851, 14.390781], [3.666793, 2.475925, 14.024831], [7.848892, 1.097157, 12.124002], [1.709597, 2.287687, 12.126566], [9.441993, 3.317873, 12.126566], [3.302697, 4.508403, 12.124002], [8.361654, -2.768938, 12.050933], [9.754584, 1.409851, 10.142682], [3.613763, 2.545658, 10.142682], [3.04474, 6.414961, 10.142682], [8.106849, -0.809399, 10.142682], [7.537826, 3.059903, 10.142682], [3.302697, 4.508403, 8.161363], [5.575795, 2.80278, 8.238807], [7.848892, 1.097157, 8.161363], [1.709597, 2.287687, 8.158799], [9.441993, 3.317873, 8.158799], [8.043094, -0.856936, 6.255905], [7.484797, 3.129635, 6.260534], [9.754584, 1.409851, 5.894584], [3.666793, 2.475925, 6.260534], [3.108495, 6.462495, 6.255905], [2.831043, 0.026974, 16.40659], [8.320546, 5.578586, 16.40659], [5.568796, -0.031458, 16.391478], [8.361654, -2.768938, 16.04202], [5.582793, 5.637017, 16.391478], [4.170407, 1.461948, 18.297699], [7.041242, -1.390112, 18.315802], [4.110347, 6.995672, 18.315802], [6.981182, 4.143613, 18.297699], [4.182865, -1.376009, 18.379844], [5.575795, 2.80278, 0.01531], [5.574783, 5.56608, 0.01531], [2.727701, -0.00721, 0.01531], [8.423888, 5.612771, 0.01531], [5.576808, 0.03948, 0.01531], [6.981182, 4.143613, 1.987666], [4.182865, -1.376009, 1.905521], [4.170407, 1.461948, 1.987666], [7.041242, -1.390112, 1.969563], [4.110347, 6.995672, 1.969563], [8.320546, 5.578586, 3.878775], [5.568796, -0.031458, 3.893887], [5.575795, 2.80278, 4.250386], [5.582793, 5.637017, 3.893887], [2.831043, 0.026974, 3.878775], [5.902649, 0.893778, 14.024831], [5.24894, 4.711783, 14.024831], [1.916079, 0.335482, 14.02946], [4.182865, -1.376009, 14.390781], [9.23551, 5.27008, 14.02946], [5.060701, 6.668977, 12.126566], [7.281417, 5.075878, 12.124002], [3.870172, 0.529684, 12.124002], [6.090888, -1.063418, 12.126566], [5.575795, 2.80278, 12.046558], [4.182865, -1.376009, 10.142682], [9.187975, 5.333834, 10.142682], [5.832917, 0.840748, 10.142682], [5.318672, 4.764812, 10.142682], [1.963614, 0.271727, 10.142682], [6.090888, -1.063418, 8.158799], [8.361654, -2.768938, 8.234432], [5.060701, 6.668977, 8.158799], [7.281417, 5.075878, 8.161363], [3.870172, 0.529684, 8.161363], [5.24894, 4.711783, 6.260534], [1.916079, 0.335482, 6.255905], [4.182865, -1.376009, 5.894584], [9.23551, 5.27008, 6.255905], [5.902649, 0.893778, 6.260534]]}, "relaxed_by_dft_angstrom": {"symbols": ["Pt", "Pt", "Pt", "Pt", "Pt", "Pt", "Pt", "Pt", "Pt", "Pt", "Mn", "Pt", "Pt", "Pt", "Pt", "Pt", "Pt", "Pt", "Pt", "Pt", "Pt", "Pt", "Pt", "Pt", "Pt", "Pt", "Pt", "Pt", "Pt", "Pt", "Pt", "Pt", "Pt", "Pt", "Pt", "Pt", "Pt", "Pt", "Pt", "Pt", "Pt", "Pt", "Pt", "Pt", "Pt", "Pt", "Pt", "Pt", "Pt", "Pt", "Pt", "Pt", "Pt", "Pt", "Pt", "Pt", "Pt", "Pt", "Pt", "Pt", "Pt", "Pt", "Pt", "Pt", "Pt", "Pt", "Pt", "Pt", "Pt", "Pt", "Pt", "Pt", "Pt", "Pt", "Pt", "Pt", "Pt", "Pt", "Pt", "Pt", "Pt", "Pt", "Pt", "Pt", "Pt", "Pt", "Pt", "Pt", "Pt", "Pt", "Pt", "Pt", "Pt", "Pt", "Pt", "Pt", "Pt", "Pt", "Pt", "Pt"], "cell": [[8.357578, -2.785859, 0.0], [2.785859, 8.357578, 0.0], [0.0, 0.0, 20.254744]], "positions": [[8.396623, 2.791801, 16.388822], [2.754966, 2.81376, 16.388822], [2.796136, 5.547724, 16.405189], [5.575795, 2.80278, 16.028171], [8.355453, 0.057837, 16.405189], [9.763433, 4.265763, 18.307487], [4.229513, 4.203868, 18.297548], [6.922076, 1.401692, 18.297548], [1.388156, 1.339797, 18.307487], [1.397006, 4.19571, 18.380221], [8.361654, -2.768938, 0.01531], [8.395511, -0.037431, 0.01531], [8.335544, 2.815377, 0.01531], [2.816045, 2.790183, 0.01531], [2.756078, 5.642992, 0.01531], [1.388156, 1.339797, 1.977878], [9.754584, 1.409851, 1.905144], [9.763433, 4.265763, 1.977878], [4.229513, 4.203868, 1.987817], [6.922076, 1.401692, 1.987817], [2.754966, 2.81376, 3.896543], [2.796136, 5.547724, 3.880176], [8.361654, -2.768938, 4.240904], [8.355453, 0.057837, 3.880176], [8.396623, 2.791801, 3.896543], [3.104045, 6.460801, 14.028766], [8.047544, -0.855241, 14.028766], [7.487267, 3.130979, 14.019567], [9.754584, 1.409851, 14.389416], [3.664322, 2.474581, 14.019567], [7.850479, 1.098629, 12.122727], [1.70802, 2.285251, 12.125398], [9.443569, 3.320309, 12.125398], [3.301111, 4.506931, 12.122727], [8.361654, -2.768938, 12.049277], [9.754584, 1.409851, 10.142682], [3.613451, 2.545574, 10.142682], [3.044669, 6.414352, 10.142682], [8.10692, -0.808791, 10.142682], [7.538139, 3.059986, 10.142682], [3.301111, 4.506931, 8.162638], [5.575795, 2.80278, 8.2402], [7.850479, 1.098629, 8.162638], [1.70802, 2.285251, 8.159967], [9.443569, 3.320309, 8.159967], [8.047544, -0.855241, 6.256599], [7.487267, 3.130979, 6.265798], [9.754584, 1.409851, 5.895949], [3.664322, 2.474581, 6.265798], [3.104045, 6.460801, 6.256599], [2.830851, 0.023121, 16.405189], [8.320738, 5.582439, 16.405189], [5.564815, -0.018048, 16.388822], [8.361654, -2.768938, 16.04446], [5.586774, 5.623609, 16.388822], [4.174707, 1.456499, 18.297548], [7.038778, -1.384858, 18.307487], [4.112811, 6.990419, 18.307487], [6.976883, 4.149062, 18.297548], [4.182865, -1.376009, 18.380221], [5.575795, 2.80278, 0.01531], [5.563198, 5.56253, 0.01531], [2.735583, -0.016936, 0.01531], [8.416006, 5.622497, 0.01531], [5.588392, 0.043031, 0.01531], [6.976883, 4.149062, 1.987817], [4.182865, -1.376009, 1.905144], [4.174707, 1.456499, 1.987817], [7.038778, -1.384858, 1.977878], [4.112811, 6.990419, 1.977878], [8.320738, 5.582439, 3.880176], [5.564815, -0.018048, 3.896543], [5.575795, 2.80278, 4.257194], [5.586774, 5.623609, 3.896543], [2.830851, 0.023121, 3.880176], [5.903993, 0.891308, 14.019567], [5.247596, 4.714253, 14.019567], [1.917774, 0.33103, 14.028766], [4.182865, -1.376009, 14.389416], [9.233816, 5.27453, 14.028766], [5.058266, 6.670555, 12.125398], [7.279946, 5.077464, 12.122727], [3.871644, 0.528096, 12.122727], [6.093323, -1.064994, 12.125398], [5.575795, 2.80278, 12.045165], [4.182865, -1.376009, 10.142682], [9.187366, 5.333906, 10.142682], [5.833, 0.840436, 10.142682], [5.318589, 4.765124, 10.142682], [1.964223, 0.271654, 10.142682], [6.093323, -1.064994, 8.159967], [8.361654, -2.768938, 8.236087], [5.058266, 6.670555, 8.159967], [7.279946, 5.077464, 8.162638], [3.871644, 0.528096, 8.162638], [5.247596, 4.714253, 6.265798], [1.917774, 0.33103, 6.256599], [4.182865, -1.376009, 5.895949], [9.233816, 5.27453, 6.256599], [5.903993, 0.891308, 6.265798]]}}, {"cell": "Σ5(100) twist boundary with one Mn", "site": "in place of one Pt, 0.1 Å from site 3, with like sites only 2.73 Å apart, 12 neighbours at 2.69–2.93 Å and the next at 3.87, +4.1 µB", "energy_from_the_grain_eV": -0.023, "dft_version": "0.2.0", "k_mesh": [4, 4, 2], "energy_eV": -1245041.8107324236, "stress_GPa": [[2.6279, -0.0212, -0.1156], [-0.0212, 2.5955, 0.0001], [-0.1156, 0.0001, -0.7443]], "total_site_moment_bohr_magnetons": 5.92, "start_made_by": "relaxation in the learned potential PET-OMat", "start_angstrom": {"symbols": ["Pt", "Pt", "Pt", "Pt", "Pt", "Pt", "Pt", "Pt", "Pt", "Pt", "Pt", "Pt", "Pt", "Pt", "Pt", "Pt", "Pt", "Pt", "Pt", "Pt", "Pt", "Pt", "Pt", "Pt", "Pt", "Pt", "Pt", "Pt", "Pt", "Pt", "Pt", "Pt", "Pt", "Pt", "Pt", "Pt", "Pt", "Pt", "Pt", "Pt", "Pt", "Pt", "Pt", "Pt", "Pt", "Pt", "Pt", "Pt", "Pt", "Pt", "Pt", "Pt", "Pt", "Pt", "Pt", "Pt", "Pt", "Pt", "Pt", "Pt", "Pt", "Pt", "Pt", "Pt", "Pt", "Pt", "Pt", "Pt", "Mn", "Pt", "Pt", "Pt", "Pt", "Pt", "Pt", "Pt", "Pt", "Pt", "Pt", "Pt", "Pt", "Pt", "Pt", "Pt", "Pt", "Pt", "Pt", "Pt", "Pt", "Pt", "Pt", "Pt", "Pt", "Pt", "Pt", "Pt", "Pt", "Pt", "Pt", "Pt"], "cell": [[8.357578, -2.785859, 0.0], [2.785859, 8.357578, 0.0], [0.0, 0.0, 20.254744]], "positions": [[8.40802, 2.810802, 16.39742], [2.714901, 2.797761, 16.38447], [2.787151, 5.538216, 16.388883], [5.564244, 2.798685, 16.034636], [8.338517, 0.078858, 16.394434], [9.739231, 4.256496, 18.30532], [4.221901, 4.195931, 18.294691], [6.901753, 1.396373, 18.307542], [1.377192, 1.356258, 18.305472], [1.39304, 4.206049, 18.369078], [8.323714, -2.753795, 0.042365], [8.33985, -0.024246, 0.040602], [8.326989, 2.792843, 0.02782], [2.783106, 2.806918, 0.026011], [2.760433, 5.618427, 0.026159], [1.321476, 1.345226, 2.002212], [9.739796, 1.396562, 1.921127], [9.732525, 4.290145, 2.003236], [4.221896, 4.195443, 1.997473], [6.910127, 1.372497, 1.986211], [2.697292, 2.78592, 3.893262], [2.782366, 5.533577, 3.890129], [8.337592, -2.751363, 4.221422], [8.312007, 0.052447, 3.870123], [8.413022, 2.79733, 3.881501], [3.126899, 6.467278, 14.027926], [8.049483, -0.861545, 14.027027], [7.492845, 3.126985, 14.025623], [9.756579, 1.411372, 14.383819], [3.676568, 2.479755, 14.026336], [7.860234, 1.096458, 12.123277], [1.723298, 2.287814, 12.123955], [9.455911, 3.315524, 12.125948], [3.31705, 4.508253, 12.123784], [8.37289, -2.770084, 12.047896], [9.771952, 1.408593, 10.142281], [3.633195, 2.544346, 10.140849], [3.062039, 6.414849, 10.142378], [8.120886, -0.80918, 10.140916], [7.553341, 3.058825, 10.139628], [3.327335, 4.505811, 8.162553], [5.593603, 2.799582, 8.23006], [7.869349, 1.097183, 8.159374], [1.732323, 2.286045, 8.157898], [9.461889, 3.319193, 8.158273], [8.067641, -0.852567, 6.253694], [7.503468, 3.128255, 6.253611], [9.781374, 1.423767, 5.921408], [3.68532, 2.480754, 6.243597], [3.129528, 6.465438, 6.25614], [2.835925, 0.027143, 16.398811], [8.293978, 5.57543, 16.391836], [5.571295, -0.039461, 16.39278], [8.358837, -2.768627, 16.040977], [5.55363, 5.648044, 16.38714], [4.158877, 1.469096, 18.292282], [7.008589, -1.376842, 18.292734], [4.12408, 6.97483, 18.297459], [6.947722, 4.130188, 18.288523], [4.17855, -1.375482, 18.378054], [5.56132, 2.793499, 0.023889], [5.582522, 5.568526, 0.023043], [2.752029, 0.008948, 0.034205], [8.378262, 5.613327, 0.037455], [5.568834, 0.019775, 0.042273], [6.95818, 4.150895, 1.999202], [4.198623, -1.368239, 1.923506], [4.173132, 1.470805, 1.997644], [6.979854, -1.386791, 2.001868], [4.105475, 6.976921, 1.992425], [8.306437, 5.591169, 3.883915], [5.567311, -0.040672, 3.872088], [5.580288, 2.7968, 4.238852], [5.554004, 5.657786, 3.888735], [2.82446, 0.03048, 3.874375], [5.908898, 0.890903, 14.027106], [5.266567, 4.710627, 14.021624], [1.92485, 0.340424, 14.024797], [4.187811, -1.377267, 14.38061], [9.24711, 5.266899, 14.028783], [5.075613, 6.669866, 12.121125], [7.295611, 5.0737, 12.119439], [3.884996, 0.531014, 12.121257], [6.102602, -1.063887, 12.122919], [5.588897, 2.801179, 12.045598], [4.199714, -1.375044, 10.136938], [9.20229, 5.331979, 10.138921], [5.84999, 0.841137, 10.138231], [5.33583, 4.763486, 10.13881], [1.981158, 0.273739, 10.139698], [6.107903, -1.061608, 8.151783], [8.376872, -2.766379, 8.23356], [5.078757, 6.671676, 8.157535], [7.299403, 5.075914, 8.154846], [3.891311, 0.531372, 8.150986], [5.273709, 4.713783, 6.2552], [1.92505, 0.335555, 6.253696], [4.198429, -1.369987, 5.8886], [9.256399, 5.271057, 6.250903], [5.925349, 0.892962, 6.247651]]}, "relaxed_by_dft_angstrom": {"symbols": ["Pt", "Pt", "Pt", "Pt", "Pt", "Pt", "Pt", "Pt", "Pt", "Pt", "Pt", "Pt", "Pt", "Pt", "Pt", "Pt", "Pt", "Pt", "Pt", "Pt", "Pt", "Pt", "Pt", "Pt", "Pt", "Pt", "Pt", "Pt", "Pt", "Pt", "Pt", "Pt", "Pt", "Pt", "Pt", "Pt", "Pt", "Pt", "Pt", "Pt", "Pt", "Pt", "Pt", "Pt", "Pt", "Pt", "Pt", "Pt", "Pt", "Pt", "Pt", "Pt", "Pt", "Pt", "Pt", "Pt", "Pt", "Pt", "Pt", "Pt", "Pt", "Pt", "Pt", "Pt", "Pt", "Pt", "Pt", "Pt", "Mn", "Pt", "Pt", "Pt", "Pt", "Pt", "Pt", "Pt", "Pt", "Pt", "Pt", "Pt", "Pt", "Pt", "Pt", "Pt", "Pt", "Pt", "Pt", "Pt", "Pt", "Pt", "Pt", "Pt", "Pt", "Pt", "Pt", "Pt", "Pt", "Pt", "Pt", "Pt"], "cell": [[8.357578, -2.785859, 0.0], [2.785859, 8.357578, 0.0], [0.0, 0.0, 20.254744]], "positions": [[8.410152, 2.812344, 16.390993], [2.714058, 2.795857, 16.381052], [2.787293, 5.540134, 16.381325], [5.566545, 2.798372, 16.033958], [8.337443, 0.078156, 16.393617], [9.741811, 4.254491, 18.300379], [4.223257, 4.19332, 18.286225], [6.910756, 1.395367, 18.307219], [1.373377, 1.360409, 18.305492], [1.402997, 4.211773, 18.359396], [8.320701, -2.757229, 0.041901], [8.344041, -0.021683, 0.034717], [8.331853, 2.790614, 0.023259], [2.7891, 2.805906, 0.021106], [2.76329, 5.617134, 0.021159], [1.328239, 1.350888, 2.006301], [9.746728, 1.387287, 1.921382], [9.72934, 4.267893, 2.006251], [4.222371, 4.19324, 1.994086], [6.922864, 1.378061, 1.986975], [2.713261, 2.785613, 3.895875], [2.787555, 5.530863, 3.891384], [8.341852, -2.759076, 4.232653], [8.328415, 0.065249, 3.884149], [8.411266, 2.795187, 3.878738], [3.124463, 6.46921, 14.024942], [8.050082, -0.858978, 14.026075], [7.489671, 3.123221, 14.02352], [9.752947, 1.412558, 14.376886], [3.673617, 2.481433, 14.023989], [7.85799, 1.096177, 12.12254], [1.720777, 2.286183, 12.123688], [9.455267, 3.315674, 12.126519], [3.317818, 4.506433, 12.123753], [8.37034, -2.769781, 12.048456], [9.772675, 1.40804, 10.1444], [3.633033, 2.540153, 10.140771], [3.061157, 6.415138, 10.14513], [8.118598, -0.808911, 10.141869], [7.552246, 3.058371, 10.140156], [3.327673, 4.503644, 8.169048], [5.594284, 2.799037, 8.230169], [7.871781, 1.101489, 8.161063], [1.729465, 2.283935, 8.160019], [9.463039, 3.322764, 8.161685], [8.073137, -0.851407, 6.256972], [7.507377, 3.129725, 6.252738], [9.790476, 1.428734, 5.932516], [3.686866, 2.480291, 6.250194], [3.122054, 6.462496, 6.257789], [2.831992, 0.02731, 16.398768], [8.296342, 5.578499, 16.391296], [5.571237, -0.036436, 16.396801], [8.35931, -2.764561, 16.040719], [5.556103, 5.647485, 16.381858], [4.162344, 1.471094, 18.28741], [7.004434, -1.381262, 18.294351], [4.126591, 6.973281, 18.290327], [6.944858, 4.12969, 18.279645], [4.176928, -1.371247, 18.374838], [5.567263, 2.793874, 0.020857], [5.5783, 5.567801, 0.015627], [2.747797, 0.012711, 0.029999], [8.369966, 5.60678, 0.031764], [5.571841, 0.020782, 0.040307], [6.957664, 4.162652, 1.995072], [4.180261, -1.362839, 1.920855], [4.186067, 1.470214, 1.996665], [6.969205, -1.39867, 2.030921], [4.101896, 6.978546, 1.991257], [8.297392, 5.587756, 3.89433], [5.554567, -0.029589, 3.876084], [5.586613, 2.800304, 4.23643], [5.550872, 5.650586, 3.890185], [2.820134, 0.028313, 3.873105], [5.905715, 0.888324, 14.029289], [5.267108, 4.711831, 14.018796], [1.924114, 0.339867, 14.025622], [4.187362, -1.376131, 14.379483], [9.242095, 5.269173, 14.027374], [5.074404, 6.673031, 12.121179], [7.291175, 5.072365, 12.117431], [3.885998, 0.5306, 12.122253], [6.10114, -1.066362, 12.12363], [5.588449, 2.798925, 12.045606], [4.198312, -1.373757, 10.137137], [9.199323, 5.331559, 10.139522], [5.850594, 0.839059, 10.137375], [5.333212, 4.762836, 10.139405], [1.979644, 0.274304, 10.140478], [6.10921, -1.06313, 8.151767], [8.376532, -2.767397, 8.235834], [5.075145, 6.674229, 8.158218], [7.293452, 5.075523, 8.157443], [3.893351, 0.52964, 8.149613], [5.272428, 4.713471, 6.258475], [1.923458, 0.33497, 6.253049], [4.189058, -1.364914, 5.896792], [9.250045, 5.276646, 6.256941], [5.933771, 0.893173, 6.247878]]}}, {"cell": "Σ5(100) twist boundary with one Mn", "site": "in place of one Pt, 0.0 Å from site 1, with like sites only 2.56 Å apart, 10 neighbours at 2.52–2.84 Å and the next at 3.47, +4.0 µB", "energy_from_the_grain_eV": 0.334, "dft_version": "0.2.0", "k_mesh": [4, 4, 2], "energy_eV": -1245041.4544346742, "stress_GPa": [[2.5213, -0.0729, 0.0389], [-0.0729, 2.5406, 0.0599], [0.0389, 0.0599, -0.8096]], "total_site_moment_bohr_magnetons": 4.14, "start_made_by": "relaxation in the learned potential PET-OMat", "start_angstrom": {"symbols": ["Pt", "Pt", "Pt", "Pt", "Pt", "Pt", "Pt", "Pt", "Pt", "Pt", "Pt", "Pt", "Pt", "Pt", "Pt", "Pt", "Pt", "Pt", "Pt", "Pt", "Pt", "Pt", "Pt", "Pt", "Pt", "Pt", "Pt", "Pt", "Pt", "Pt", "Pt", "Pt", "Pt", "Pt", "Pt", "Pt", "Pt", "Pt", "Pt", "Pt", "Pt", "Pt", "Pt", "Pt", "Pt", "Pt", "Pt", "Pt", "Pt", "Pt", "Pt", "Pt", "Pt", "Pt", "Pt", "Pt", "Pt", "Pt", "Pt", "Pt", "Pt", "Pt", "Pt", "Pt", "Pt", "Pt", "Pt", "Pt", "Pt", "Pt", "Pt", "Pt", "Pt", "Pt", "Pt", "Pt", "Pt", "Pt", "Pt", "Pt", "Pt", "Pt", "Pt", "Pt", "Pt", "Pt", "Pt", "Pt", "Pt", "Pt", "Pt", "Pt", "Pt", "Pt", "Pt", "Pt", "Pt", "Pt", "Mn", "Pt"], "cell": [[8.357578, -2.785859, 0.0], [2.785859, 8.357578, 0.0], [0.0, 0.0, 20.254744]], "positions": [[8.426651, 2.812303, 16.38665], [2.736472, 2.794752, 16.390327], [2.80553, 5.529064, 16.388252], [5.580169, 2.801485, 16.033522], [8.359525, 0.073946, 16.390338], [9.759414, 4.251191, 18.292152], [4.246971, 4.197833, 18.29174], [6.921857, 1.40787, 18.291841], [1.405055, 1.355189, 18.293175], [1.404281, 4.198988, 18.368846], [8.365494, -2.76643, 0.022365], [8.380653, -0.000672, 0.018738], [8.347851, 2.795355, 0.023424], [2.822525, 2.818587, 0.017118], [2.790391, 5.613984, 0.020063], [1.406686, 1.361859, 1.996062], [9.765515, 1.416176, 1.92358], [9.760314, 4.255934, 2.00697], [4.251934, 4.196087, 2.002903], [6.922892, 1.407317, 2.004883], [2.735797, 2.792141, 3.900928], [2.819826, 5.532313, 3.901827], [8.330171, -2.762391, 4.271949], [8.367786, 0.083646, 3.904495], [8.435667, 2.8235, 3.905012], [3.106939, 6.4674, 14.023767], [8.034578, -0.862475, 14.026006], [7.482625, 3.126984, 14.024181], [9.751451, 1.407453, 14.375694], [3.666302, 2.476519, 14.026197], [7.843477, 1.09736, 12.11681], [1.702483, 2.277136, 12.125061], [9.431414, 3.31943, 12.114311], [3.282687, 4.508677, 12.127716], [8.35577, -2.772956, 12.040119], [9.743212, 1.402681, 10.13968], [3.607448, 2.548211, 10.142992], [3.027566, 6.416985, 10.125486], [8.093923, -0.81531, 10.127241], [7.532427, 3.066626, 10.124881], [3.284479, 4.521496, 8.146715], [5.569459, 2.807704, 8.2371], [7.838963, 1.091667, 8.149843], [1.697908, 2.286803, 8.162725], [9.426329, 3.347342, 8.114194], [8.008259, -0.880692, 6.249158], [7.466352, 3.120378, 6.257573], [9.757733, 1.457615, 5.909891], [3.656992, 2.481253, 6.269143], [3.093862, 6.511583, 6.252031], [2.853754, 0.02818, 16.387105], [8.308519, 5.579467, 16.390105], [5.593696, -0.040989, 16.385589], [8.363448, -2.771263, 16.034937], [5.569783, 5.646571, 16.386025], [4.189789, 1.464332, 18.289773], [7.0286, -1.37356, 18.293072], [4.133639, 6.980529, 18.29083], [6.977814, 4.139394, 18.291257], [4.186866, -1.376116, 18.366511], [5.584603, 2.80011, 0.019508], [5.597445, 5.566347, 0.021241], [2.771794, 0.008998, 0.01517], [8.388279, 5.600418, 0.019769], [5.570664, 0.03646, 0.020306], [6.983861, 4.144269, 2.009224], [4.189079, -1.374037, 1.925933], [4.191288, 1.460505, 2.002955], [7.02827, -1.378209, 2.004372], [4.137553, 6.984768, 2.003495], [8.349469, 5.556916, 3.966313], [5.598272, -0.069002, 3.900353], [5.582309, 2.787156, 4.256252], [5.592321, 5.649322, 3.895099], [2.848821, 0.027142, 3.90195], [5.896856, 0.892821, 14.017014], [5.248446, 4.712148, 14.021172], [1.912933, 0.337489, 14.02235], [4.182129, -1.377409, 14.379668], [9.234891, 5.266088, 14.021579], [5.054353, 6.667599, 12.117191], [7.276242, 5.077006, 12.117237], [3.875309, 0.526504, 12.123071], [6.091395, -1.06692, 12.114444], [5.570387, 2.815504, 12.04841], [4.182547, -1.383963, 10.130541], [9.178161, 5.327895, 10.12557], [5.830865, 0.853063, 10.147426], [5.291455, 4.765008, 10.146708], [1.967476, 0.269133, 10.145185], [6.078194, -1.0941, 8.134597], [8.336013, -2.767515, 8.213816], [5.052632, 6.666013, 8.155726], [7.281456, 5.073346, 8.131927], [3.866907, 0.527435, 8.168391], [5.254698, 4.697467, 6.251235], [1.899824, 0.355083, 6.260508], [4.186267, -1.411242, 5.912945], [9.229988, 5.278062, 6.290238], [5.869044, 0.862577, 6.264772]]}, "relaxed_by_dft_angstrom": {"symbols": ["Pt", "Pt", "Pt", "Pt", "Pt", "Pt", "Pt", "Pt", "Pt", "Pt", "Pt", "Pt", "Pt", "Pt", "Pt", "Pt", "Pt", "Pt", "Pt", "Pt", "Pt", "Pt", "Pt", "Pt", "Pt", "Pt", "Pt", "Pt", "Pt", "Pt", "Pt", "Pt", "Pt", "Pt", "Pt", "Pt", "Pt", "Pt", "Pt", "Pt", "Pt", "Pt", "Pt", "Pt", "Pt", "Pt", "Pt", "Pt", "Pt", "Pt", "Pt", "Pt", "Pt", "Pt", "Pt", "Pt", "Pt", "Pt", "Pt", "Pt", "Pt", "Pt", "Pt", "Pt", "Pt", "Pt", "Pt", "Pt", "Pt", "Pt", "Pt", "Pt", "Pt", "Pt", "Pt", "Pt", "Pt", "Pt", "Pt", "Pt", "Pt", "Pt", "Pt", "Pt", "Pt", "Pt", "Pt", "Pt", "Pt", "Pt", "Pt", "Pt", "Pt", "Pt", "Pt", "Pt", "Pt", "Pt", "Mn", "Pt"], "cell": [[8.357578, -2.785859, 0.0], [2.785859, 8.357578, 0.0], [0.0, 0.0, 20.254744]], "positions": [[8.421923, 2.813618, 16.387914], [2.732821, 2.796617, 16.389432], [2.799424, 5.531559, 16.389676], [5.580599, 2.804216, 16.033601], [8.354082, 0.073991, 16.388959], [9.754353, 4.252229, 18.292077], [4.240825, 4.200108, 18.290863], [6.920506, 1.410026, 18.291833], [1.399636, 1.361185, 18.292351], [1.401123, 4.202178, 18.36779], [8.361787, -2.762464, 0.019069], [8.377281, 0.003308, 0.018432], [8.34266, 2.798634, 0.021091], [2.818939, 2.823496, 0.01594], [2.785913, 5.616448, 0.019421], [1.40326, 1.370428, 1.99542], [9.760218, 1.418336, 1.925775], [9.757213, 4.253793, 1.997238], [4.242113, 4.20043, 2.004629], [6.920379, 1.413674, 2.005878], [2.728954, 2.800534, 3.907665], [2.811818, 5.545162, 3.898371], [8.327367, -2.749845, 4.257032], [8.360163, 0.090474, 3.912018], [8.424695, 2.834477, 3.909032], [3.105552, 6.465476, 14.026959], [8.041468, -0.863615, 14.023472], [7.487035, 3.125787, 14.0231], [9.751639, 1.40567, 14.373442], [3.667418, 2.475934, 14.029328], [7.84383, 1.096999, 12.115425], [1.70568, 2.2742, 12.128487], [9.435121, 3.31949, 12.114183], [3.283774, 4.506102, 12.134079], [8.36109, -2.774972, 12.039323], [9.748986, 1.399885, 10.144584], [3.611315, 2.545822, 10.149637], [3.032448, 6.413329, 10.131153], [8.098108, -0.818855, 10.129538], [7.537945, 3.066162, 10.122417], [3.291373, 4.515083, 8.148433], [5.569299, 2.802035, 8.245301], [7.839385, 1.087719, 8.159985], [1.705045, 2.283983, 8.16882], [9.440527, 3.34205, 8.106713], [8.026186, -0.872927, 6.260083], [7.456785, 3.085683, 6.269832], [9.769194, 1.467367, 5.910789], [3.660996, 2.477992, 6.271697], [3.125326, 6.506645, 6.250342], [2.847772, 0.028599, 16.39138], [8.305308, 5.579842, 16.38986], [5.588362, -0.037749, 16.3873], [8.361646, -2.770718, 16.036841], [5.566129, 5.646782, 16.387534], [4.188082, 1.467679, 18.288417], [7.023213, -1.373208, 18.291059], [4.129776, 6.984653, 18.291001], [6.970632, 4.143248, 18.29056], [4.183345, -1.372305, 18.366598], [5.578836, 2.802133, 0.018209], [5.591136, 5.569743, 0.017027], [2.768595, 0.01734, 0.011586], [8.382338, 5.603368, 0.019013], [5.568689, 0.040728, 0.019056], [6.969979, 4.14547, 2.004269], [4.177063, -1.362299, 1.91714], [4.186324, 1.468351, 2.005943], [7.027769, -1.369705, 1.998888], [4.136589, 6.989459, 1.999341], [8.351956, 5.57503, 3.916941], [5.585175, -0.058922, 3.895825], [5.576172, 2.779763, 4.257094], [5.586702, 5.64573, 3.895116], [2.836863, 0.028599, 3.902348], [5.901516, 0.891005, 14.01792], [5.251679, 4.712088, 14.023483], [1.916643, 0.331315, 14.024071], [4.186048, -1.377978, 14.381207], [9.237348, 5.267774, 14.023196], [5.058202, 6.666255, 12.122854], [7.278333, 5.073784, 12.118487], [3.883619, 0.522486, 12.129538], [6.097235, -1.075136, 12.116015], [5.573316, 2.817192, 12.052065], [4.191886, -1.391732, 10.133056], [9.182172, 5.32072, 10.121065], [5.836232, 0.846874, 10.153336], [5.293498, 4.763365, 10.152833], [1.980495, 0.266247, 10.153741], [6.083266, -1.110997, 8.128707], [8.348605, -2.771544, 8.218858], [5.056466, 6.663895, 8.163894], [7.282233, 5.067149, 8.125214], [3.877327, 0.521922, 8.175881], [5.269879, 4.688262, 6.254984], [1.90595, 0.355894, 6.266405], [4.178377, -1.413817, 5.908995], [9.232281, 5.261172, 6.252562], [5.86583, 0.843238, 6.269197]]}}], "run_times": ["r²SCAN equation of state in the DFT code (1 atoms): 10 s on 16 vCPUs (Intel Xeon).", "vibrations with the learned potential PET-OMat (108 atoms): 93 s on 16 vCPUs (AMD EPYC).", "search for sites, and vibrations, with the learned potential PET-OMat, 4 runs (88 to 108 atoms): 80 to 186 s each on 16 vCPUs (Intel Xeon).", "r²SCAN relaxation, 4 runs (88 to 108 atoms): 51 to 147 s each on 16 vCPUs (AMD EPYC).", "r²SCAN relaxation, 11 runs (88 to 108 atoms): 291 to 2,250 s each on 60 vCPUs (AMD EPYC, Intel Xeon).", "search for the boundary's structure with the learned potential PET-OMat, 3 runs (88 to 100 atoms): 73 to 100 s each on 16 vCPUs (AMD EPYC)."]}